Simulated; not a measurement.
{"material": "Pt in Ni at 550 K", "family": "solutes at the grain boundaries of a chip's metals", "design": {"metal": "Ni", "solute": "Pt", "kelvin": 550}, "subject": "A solute's segregation to high-angle grain boundaries of a metal", "method": "The DFT code: r²SCAN with PAW at 420 eV and Gaussian smearing of 0.2 eV, extrapolated to none, with spin where the host is Ni, and a starting spin on solutes that may keep one. One solute lies in a cube of 108 atoms, or at one of three high-angle boundaries in a periodic bicrystal of 88 to 100. The learned potential PET-OMat (or PET-MAD, for O and F in Ni) picks up to four sites at each, and DFT relaxes them. The boundaries' widths, the harmonic vibrations and the thermal expansion come from such a potential. White and Coghlan's isotherm combines the sites. Each energy is corrected, from DFT's stress, for the strain that the cell would release if the grain could swell or the boundary widen. The boundary's stiffness is the potential's.", "check_against_measurements": {"summary": "Fourteen pairs, eleven in Cu or Ni and one each in Al, Pt and Nb, were compared with tracer diffusion, Auger spectra, microanalysis and boundary energies (among them Divinski and co-workers' on Ag, Bi, Ge and Ni in Cu), whose methods can differ by 0.3 eV, and by 0.9 for Fe in Cu. The change between two solutes, which was tested only in Cu and Ni, was 0.28 eV off, against 0.46 for predicting no change (in Cu alone, 0.27 against 0.34), with 17 of 18 large changes in the right direction, and our values were on average 0.2 eV too strong, and up to 0.5, or 0.7 for Co in Nb, a metal that isn't offered because one of our boundaries in it is unsound. The measured values were about 0.6 of ours, so the error grows with the strength, and none stronger than −1.1 eV was checked outside Fe. In Fe, which isn't offered, ten pairs did worse than predicting no change (0.55 against 0.35). Six more pairs, whose measurements are probably only bounds, came out 0.2 to 0.7 eV stronger than those, and nothing checks a solute in Ag, the deepest site or the added volume. The clean boundaries' energies, which the reports print, failed a check against hot metals (0.92 J/m² in Cu, against 0.63).", "properties": {"free energy of segregation to the boundaries": {"bar": "missed, with an error in a change of 0.28 eV on the fourteen pairs that we picked after seeing the measurements and before calculating, which is just at the bar and beats the 0.46 of predicting no change, and of 0.47 eV, with 12 of 18 large changes in the right direction, under the rules as first written, where predicting no change gives 0.39", "least_change_taken_as_resolved": "0.55 eV"}}, "failed": {"a clean boundary's energy": "an error in a change of 0.60 in the logarithm, against a bar of 0.30 and 0.50 for predicting no change"}}, "limits": "Three ordered boundaries stand for a polycrystal's. The sites fill independently, so solutes neither attract nor repel one another, beyond their own images 7 to 10 Å away. Whether the solute would dissolve or precipitate isn't tested. A site is set aside if the boundary rebuilds around it and stays so without the solute. In the small cell one grain can slide about 1 Å towards a solute. Such sites are kept, and their number is rough. A solute with no preference comes out near −0.05 eV, since the sites that are counted can make several monolayers. A solute with spin starts from one state in each cell, and no lower one is sought. In test cells of non-magnetic metals, of which only Cu's had a grain boundary, other starts lowered none by more than 0.13 eV, except Co in Au (0.7 eV).", "values": [{"property": "volume that one dissolved atom adds", "value": 5.934, "unit": "Å³"}, {"property": "free energy of segregation to the boundaries", "value": -0.341, "unit": "eV"}, {"property": "segregation energy at the deepest site that was calculated", "value": -0.669, "unit": "eV"}], "free_energy_of_segregation_eV_by_kelvin": {"400": -0.35, "500": -0.345, "600": -0.338, "700": -0.332, "800": -0.327, "900": -0.322}, "report": "Ni is fcc here, with a = 3.478 Å and a bulk modulus of 220 GPa, and is ferromagnetic, with 0.80 µB an atom.\nIn the grain, Pt (in place of one Ni, 12 neighbours at 2.51 Å and the next at 3.49, +0.3 µB) changes the volume by +5.93 Å³, or +56% of one Ni atom's. The learned potential PET-OMat relaxed that cell, and r²SCAN relaxed it further.\nThe energy to move one Pt from the grain to each site, without vibrations, so that a negative one attracts it. The learned potential PET-OMat picked and first relaxed these sites, and r²SCAN in the DFT code relaxed them further wherever its forces asked for that. A site's number names a place in that clean boundary, and is the same for every solute in this metal. Its count can take in other sites that are nearly alike.\n  Σ5(210) tilt, clean 1.42 J/m² at 0 K:\n    -0.67 eV, counted as 7.4 sites/nm² (in place of one Ni, 0.0 Å from site 3, 12 neighbours at 2.58–2.64 Å and the next at 3.48, +0.3 µB)\n    -0.27 eV, counted as 14.8 sites/nm² (in place of one Ni, 0.1 Å from site 2, 11 neighbours at 2.47–2.63 Å and the next at 3.18, +0.3 µB)\n    -0.04 eV, counted as 14.8 sites/nm² (in place of one Ni, 0.0 Å from site 4, with like sites only 2.48 Å apart, 12 neighbours at 2.46–2.61 Å and the next at 3.36, +0.3 µB)\n  Σ9(221) tilt, clean 1.30 J/m² at 0 K:\n    -0.29 eV, counted as 11.0 sites/nm² (in place of one Ni, 0.1 Å from site 3, with like sites only 2.46 Å apart, 12 neighbours at 2.48–2.86 Å and the next at 3.31, +0.3 µB)\n    -0.14 eV, counted as 11.0 sites/nm² (in place of one Ni, 0.1 Å from site 2, with like sites only 2.46 Å apart, 11 neighbours at 2.38–2.80 Å and the next at 3.32, +0.3 µB)\n    -0.12 eV, counted as 11.0 sites/nm² (in place of one Ni, 0.1 Å from site 4, with like sites only 2.46 Å apart, 11 neighbours at 2.47–2.55 Å and the next at 3.39, +0.3 µB)\n  Σ5(100) twist, clean 1.24 J/m² at 0 K:\n    -0.52 eV, counted as 6.6 sites/nm² (in place of one Ni, 0.0 Å from site 2, 12 neighbours at 2.57–2.60 Å and the next at 3.44, +0.3 µB)\n    -0.08 eV, counted as 26.4 sites/nm² (in place of one Ni, 0.1 Å from site 3, with like sites only 2.43 Å apart, 12 neighbours at 2.47–2.59 Å and the next at 3.42, +0.3 µB)\n    +0.07 eV, counted as 6.6 sites/nm² (in place of one Ni, 0.0 Å from site 4, 12 neighbours at 2.50–2.53 Å and the next at 3.43, +0.3 µB)\nTo the three boundaries together, at 550 K and a quarter of a monolayer, the free energy of segregation is -0.34 eV. It would be -0.37 without the vibrations and thermal expansion, which are the learned potential's, on the structures that it relaxed.", "cells": [{"cell": "clean grain", "dft_version": "0.2.0", "k_mesh": [6, 6, 6], "energy_eV": -631290.782181443, "stress_GPa": [[-0.0694, 0.0, 0.0], [0.0, -0.0694, -0.0], [0.0, -0.0, -0.0694]], "total_site_moment_bohr_magnetons": 86.29, "start_made_by": "the ideal lattice", "start_angstrom": {"symbols": ["Ni", "Ni", "Ni", "Ni", "Ni", "Ni", "Ni", "Ni", "Ni", "Ni", "Ni", "Ni", "Ni", "Ni", "Ni", "Ni", "Ni", "Ni", "Ni", "Ni", "Ni", "Ni", "Ni", "Ni", "Ni", "Ni", "Ni", "Ni", "Ni", "Ni", "Ni", "Ni", "Ni", "Ni", "Ni", "Ni", "Ni", "Ni", "Ni", "Ni", "Ni", "Ni", "Ni", "Ni", "Ni", "Ni", "Ni", "Ni", "Ni", "Ni", "Ni", "Ni", "Ni", "Ni", "Ni", "Ni", "Ni", "Ni", "Ni", "Ni", "Ni", "Ni", "Ni", "Ni", "Ni", "Ni", "Ni", "Ni", "Ni", "Ni", "Ni", "Ni", "Ni", "Ni", "Ni", "Ni", "Ni", "Ni", "Ni", "Ni", "Ni", "Ni", "Ni", "Ni", "Ni", "Ni", "Ni", "Ni", "Ni", "Ni", "Ni", "Ni", "Ni", "Ni", "Ni", "Ni", "Ni", "Ni", "Ni", "Ni", "Ni", "Ni", "Ni", "Ni", "Ni", "Ni", "Ni", "Ni"], "cell": [[10.4352, 0.0, 0.0], [0.0, 10.4352, 0.0], [0.0, 0.0, 10.4352]], "positions": [[0.0, 0.0, 0.0], [0.0, 1.7392, 1.7392], [1.7392, 0.0, 1.7392], [1.7392, 1.7392, 0.0], [0.0, 0.0, 3.4784], [0.0, 1.7392, 5.2176], [1.7392, 0.0, 5.2176], [1.7392, 1.7392, 3.4784], [0.0, 0.0, 6.9568], [0.0, 1.7392, 8.696], [1.7392, 0.0, 8.696], [1.7392, 1.7392, 6.9568], [0.0, 3.4784, 0.0], [0.0, 5.2176, 1.7392], [1.7392, 3.4784, 1.7392], [1.7392, 5.2176, 0.0], [0.0, 3.4784, 3.4784], [0.0, 5.2176, 5.2176], [1.7392, 3.4784, 5.2176], [1.7392, 5.2176, 3.4784], [0.0, 3.4784, 6.9568], [0.0, 5.2176, 8.696], [1.7392, 3.4784, 8.696], [1.7392, 5.2176, 6.9568], [0.0, 6.9568, 0.0], [0.0, 8.696, 1.7392], [1.7392, 6.9568, 1.7392], [1.7392, 8.696, 0.0], [0.0, 6.9568, 3.4784], [0.0, 8.696, 5.2176], [1.7392, 6.9568, 5.2176], [1.7392, 8.696, 3.4784], [0.0, 6.9568, 6.9568], [0.0, 8.696, 8.696], [1.7392, 6.9568, 8.696], [1.7392, 8.696, 6.9568], [3.4784, 0.0, 0.0], [3.4784, 1.7392, 1.7392], [5.2176, 0.0, 1.7392], [5.2176, 1.7392, 0.0], [3.4784, 0.0, 3.4784], [3.4784, 1.7392, 5.2176], [5.2176, 0.0, 5.2176], [5.2176, 1.7392, 3.4784], [3.4784, 0.0, 6.9568], [3.4784, 1.7392, 8.696], [5.2176, 0.0, 8.696], [5.2176, 1.7392, 6.9568], [3.4784, 3.4784, 0.0], [3.4784, 5.2176, 1.7392], [5.2176, 3.4784, 1.7392], [5.2176, 5.2176, 0.0], [3.4784, 3.4784, 3.4784], [3.4784, 5.2176, 5.2176], [5.2176, 3.4784, 5.2176], [5.2176, 5.2176, 3.4784], [3.4784, 3.4784, 6.9568], [3.4784, 5.2176, 8.696], [5.2176, 3.4784, 8.696], [5.2176, 5.2176, 6.9568], [3.4784, 6.9568, 0.0], [3.4784, 8.696, 1.7392], [5.2176, 6.9568, 1.7392], [5.2176, 8.696, 0.0], [3.4784, 6.9568, 3.4784], [3.4784, 8.696, 5.2176], [5.2176, 6.9568, 5.2176], [5.2176, 8.696, 3.4784], [3.4784, 6.9568, 6.9568], [3.4784, 8.696, 8.696], [5.2176, 6.9568, 8.696], [5.2176, 8.696, 6.9568], [6.9568, 0.0, 0.0], [6.9568, 1.7392, 1.7392], [8.696, 0.0, 1.7392], [8.696, 1.7392, 0.0], [6.9568, 0.0, 3.4784], [6.9568, 1.7392, 5.2176], [8.696, 0.0, 5.2176], [8.696, 1.7392, 3.4784], [6.9568, 0.0, 6.9568], [6.9568, 1.7392, 8.696], [8.696, 0.0, 8.696], [8.696, 1.7392, 6.9568], [6.9568, 3.4784, 0.0], [6.9568, 5.2176, 1.7392], [8.696, 3.4784, 1.7392], [8.696, 5.2176, 0.0], [6.9568, 3.4784, 3.4784], [6.9568, 5.2176, 5.2176], [8.696, 3.4784, 5.2176], [8.696, 5.2176, 3.4784], [6.9568, 3.4784, 6.9568], [6.9568, 5.2176, 8.696], [8.696, 3.4784, 8.696], [8.696, 5.2176, 6.9568], [6.9568, 6.9568, 0.0], [6.9568, 8.696, 1.7392], [8.696, 6.9568, 1.7392], [8.696, 8.696, 0.0], [6.9568, 6.9568, 3.4784], [6.9568, 8.696, 5.2176], [8.696, 6.9568, 5.2176], [8.696, 8.696, 3.4784], [6.9568, 6.9568, 6.9568], [6.9568, 8.696, 8.696], [8.696, 6.9568, 8.696], [8.696, 8.696, 6.9568]]}, "relaxed_by_dft_angstrom": {"symbols": ["Ni", "Ni", "Ni", "Ni", "Ni", "Ni", "Ni", "Ni", "Ni", "Ni", "Ni", "Ni", "Ni", "Ni", "Ni", "Ni", "Ni", "Ni", "Ni", "Ni", "Ni", "Ni", "Ni", "Ni", "Ni", "Ni", "Ni", "Ni", "Ni", "Ni", "Ni", "Ni", "Ni", "Ni", "Ni", "Ni", "Ni", "Ni", "Ni", "Ni", "Ni", "Ni", "Ni", "Ni", "Ni", "Ni", "Ni", "Ni", "Ni", "Ni", "Ni", "Ni", "Ni", "Ni", "Ni", "Ni", "Ni", "Ni", "Ni", "Ni", "Ni", "Ni", "Ni", "Ni", "Ni", "Ni", "Ni", "Ni", "Ni", "Ni", "Ni", "Ni", "Ni", "Ni", "Ni", "Ni", "Ni", "Ni", "Ni", "Ni", "Ni", "Ni", "Ni", "Ni", "Ni", "Ni", "Ni", "Ni", "Ni", "Ni", "Ni", "Ni", "Ni", "Ni", "Ni", "Ni", "Ni", "Ni", "Ni", "Ni", "Ni", "Ni", "Ni", "Ni", "Ni", "Ni", "Ni", "Ni"], "cell": [[10.4352, 0.0, 0.0], [0.0, 10.4352, 0.0], [0.0, 0.0, 10.4352]], "positions": [[-0.0, -0.0, -0.0], [-0.0, 1.7392, 1.7392], [1.7392, -0.0, 1.7392], [1.7392, 1.7392, -0.0], [-0.0, -0.0, 3.4784], [-0.0, 1.7392, 5.2176], [1.7392, -0.0, 5.2176], [1.7392, 1.7392, 3.4784], [-0.0, -0.0, 6.9568], [-0.0, 1.7392, 8.696], [1.7392, -0.0, 8.696], [1.7392, 1.7392, 6.9568], [-0.0, 3.4784, -0.0], [-0.0, 5.2176, 1.7392], [1.7392, 3.4784, 1.7392], [1.7392, 5.2176, -0.0], [-0.0, 3.4784, 3.4784], [-0.0, 5.2176, 5.2176], [1.7392, 3.4784, 5.2176], [1.7392, 5.2176, 3.4784], [-0.0, 3.4784, 6.9568], [-0.0, 5.2176, 8.696], [1.7392, 3.4784, 8.696], [1.7392, 5.2176, 6.9568], [-0.0, 6.9568, -0.0], [-0.0, 8.696, 1.7392], [1.7392, 6.9568, 1.7392], [1.7392, 8.696, -0.0], [-0.0, 6.9568, 3.4784], [-0.0, 8.696, 5.2176], [1.7392, 6.9568, 5.2176], [1.7392, 8.696, 3.4784], [-0.0, 6.9568, 6.9568], [-0.0, 8.696, 8.696], [1.7392, 6.9568, 8.696], [1.7392, 8.696, 6.9568], [3.4784, -0.0, -0.0], [3.4784, 1.7392, 1.7392], [5.2176, -0.0, 1.7392], [5.2176, 1.7392, -0.0], [3.4784, -0.0, 3.4784], [3.4784, 1.7392, 5.2176], [5.2176, -0.0, 5.2176], [5.2176, 1.7392, 3.4784], [3.4784, -0.0, 6.9568], [3.4784, 1.7392, 8.696], [5.2176, -0.0, 8.696], [5.2176, 1.7392, 6.9568], [3.4784, 3.4784, -0.0], [3.4784, 5.2176, 1.7392], [5.2176, 3.4784, 1.7392], [5.2176, 5.2176, -0.0], [3.4784, 3.4784, 3.4784], [3.4784, 5.2176, 5.2176], [5.2176, 3.4784, 5.2176], [5.2176, 5.2176, 3.4784], [3.4784, 3.4784, 6.9568], [3.4784, 5.2176, 8.696], [5.2176, 3.4784, 8.696], [5.2176, 5.2176, 6.9568], [3.4784, 6.9568, -0.0], [3.4784, 8.696, 1.7392], [5.2176, 6.9568, 1.7392], [5.2176, 8.696, -0.0], [3.4784, 6.9568, 3.4784], [3.4784, 8.696, 5.2176], [5.2176, 6.9568, 5.2176], [5.2176, 8.696, 3.4784], [3.4784, 6.9568, 6.9568], [3.4784, 8.696, 8.696], [5.2176, 6.9568, 8.696], [5.2176, 8.696, 6.9568], [6.9568, -0.0, -0.0], [6.9568, 1.7392, 1.7392], [8.696, -0.0, 1.7392], [8.696, 1.7392, -0.0], [6.9568, -0.0, 3.4784], [6.9568, 1.7392, 5.2176], [8.696, -0.0, 5.2176], [8.696, 1.7392, 3.4784], [6.9568, -0.0, 6.9568], [6.9568, 1.7392, 8.696], [8.696, -0.0, 8.696], [8.696, 1.7392, 6.9568], [6.9568, 3.4784, -0.0], [6.9568, 5.2176, 1.7392], [8.696, 3.4784, 1.7392], [8.696, 5.2176, -0.0], [6.9568, 3.4784, 3.4784], [6.9568, 5.2176, 5.2176], [8.696, 3.4784, 5.2176], [8.696, 5.2176, 3.4784], [6.9568, 3.4784, 6.9568], [6.9568, 5.2176, 8.696], [8.696, 3.4784, 8.696], [8.696, 5.2176, 6.9568], [6.9568, 6.9568, -0.0], [6.9568, 8.696, 1.7392], [8.696, 6.9568, 1.7392], [8.696, 8.696, -0.0], [6.9568, 6.9568, 3.4784], [6.9568, 8.696, 5.2176], [8.696, 6.9568, 5.2176], [8.696, 8.696, 3.4784], [6.9568, 6.9568, 6.9568], [6.9568, 8.696, 8.696], [8.696, 6.9568, 8.696], [8.696, 8.696, 6.9568]]}}, {"cell": "grain with one Pt", "site": "in place of one Ni, 12 neighbours at 2.51 Å and the next at 3.49, +0.3 µB", "energy_from_the_grain_eV": 0.0, "dft_version": "0.2.0", "k_mesh": [6, 6, 6], "energy_eV": -637982.465684353, "stress_GPa": [[-1.2193, -0.0, -0.0], [-0.0, -1.2193, -0.0], [-0.0, -0.0, -1.2193]], "total_site_moment_bohr_magnetons": 85.82, "start_made_by": "relaxation in the learned potential PET-OMat", "start_angstrom": {"symbols": ["Pt", "Ni", "Ni", "Ni", "Ni", "Ni", "Ni", "Ni", "Ni", "Ni", "Ni", "Ni", "Ni", "Ni", "Ni", "Ni", "Ni", "Ni", "Ni", "Ni", "Ni", "Ni", "Ni", "Ni", "Ni", "Ni", "Ni", "Ni", "Ni", "Ni", "Ni", "Ni", "Ni", "Ni", "Ni", "Ni", "Ni", "Ni", "Ni", "Ni", "Ni", "Ni", "Ni", "Ni", "Ni", "Ni", "Ni", "Ni", "Ni", "Ni", "Ni", "Ni", "Ni", "Ni", "Ni", "Ni", "Ni", "Ni", "Ni", "Ni", "Ni", "Ni", "Ni", "Ni", "Ni", "Ni", "Ni", "Ni", "Ni", "Ni", "Ni", "Ni", "Ni", "Ni", "Ni", "Ni", "Ni", "Ni", "Ni", "Ni", "Ni", "Ni", "Ni", "Ni", "Ni", "Ni", "Ni", "Ni", "Ni", "Ni", "Ni", "Ni", "Ni", "Ni", "Ni", "Ni", "Ni", "Ni", "Ni", "Ni", "Ni", "Ni", "Ni", "Ni", "Ni", "Ni", "Ni", "Ni"], "cell": [[10.4352, 0.0, 0.0], [0.0, 10.4352, 0.0], [0.0, 0.0, 10.4352]], "positions": [[0.001142, 0.002503, 0.005775], [0.001142, 1.777417, 1.780689], [1.776055, 0.002503, 1.780689], [1.776055, 1.777417, 0.005775], [0.001142, 0.002503, 3.493871], [0.001142, 1.744473, 5.223375], [1.743111, 0.002503, 5.223375], [1.74622, 1.747582, 3.493355], [0.001142, 0.002503, 6.952879], [0.001142, 1.777417, 8.666061], [1.776055, 0.002503, 8.666061], [1.74622, 1.747582, 6.953395], [0.001142, 3.490599, 0.005775], [0.001142, 5.220103, 1.747744], [1.74622, 3.490084, 1.750854], [1.743111, 5.220103, 0.005775], [0.001142, 3.490069, 3.49334], [0.001142, 5.220103, 5.223375], [1.742782, 3.484103, 5.223375], [1.742782, 5.220103, 3.487375], [0.001142, 3.490069, 6.95341], [0.001142, 5.220103, 8.699005], [1.74622, 3.490084, 8.695896], [1.742782, 5.220103, 6.959375], [0.001142, 6.949607, 0.005775], [0.001142, 8.66279, 1.780689], [1.74622, 6.950123, 1.750854], [1.776055, 8.66279, 0.005775], [0.001142, 6.950138, 3.49334], [0.001142, 8.695734, 5.223375], [1.742782, 6.956103, 5.223375], [1.74622, 8.692624, 3.493355], [0.001142, 6.950138, 6.95341], [0.001142, 8.66279, 8.666061], [1.74622, 6.950123, 8.695896], [1.74622, 8.692624, 6.953395], [3.489238, 0.002503, 0.005775], [3.488722, 1.747582, 1.750854], [5.218742, 0.002503, 1.747744], [5.218742, 1.744473, 0.005775], [3.488707, 0.002503, 3.49334], [3.482742, 1.744144, 5.223375], [5.218742, 0.002503, 5.223375], [5.218742, 1.744144, 3.487375], [3.488707, 0.002503, 6.95341], [3.488722, 1.747582, 8.695896], [5.218742, 0.002503, 8.699005], [5.218742, 1.744144, 6.959375], [3.488707, 3.490069, 0.005775], [3.482742, 5.220103, 1.747415], [5.218742, 3.484103, 1.747415], [5.218742, 5.220103, 0.005775], [3.48284, 3.484201, 3.487473], [3.481337, 5.220103, 5.223375], [5.218742, 3.482699, 5.223375], [5.218742, 5.220103, 3.485971], [3.48284, 3.484201, 6.959277], [3.482742, 5.220103, 8.699334], [5.218742, 3.484103, 8.699334], [5.218742, 5.220103, 6.960779], [3.488707, 6.950138, 0.005775], [3.488722, 8.692624, 1.750854], [5.218742, 6.956103, 1.747415], [5.218742, 8.695734, 0.005775], [3.48284, 6.956005, 3.487473], [3.482742, 8.696063, 5.223375], [5.218742, 6.957508, 5.223375], [5.218742, 8.696063, 3.487375], [3.48284, 6.956005, 6.959277], [3.488722, 8.692624, 8.695896], [5.218742, 6.956103, 8.699334], [5.218742, 8.696063, 6.959375], [6.948245, 0.002503, 0.005775], [6.948761, 1.747582, 1.750854], [8.661428, 0.002503, 1.780689], [8.661428, 1.777417, 0.005775], [6.948776, 0.002503, 3.49334], [6.954741, 1.744144, 5.223375], [8.694372, 0.002503, 5.223375], [8.691263, 1.747582, 3.493355], [6.948776, 0.002503, 6.95341], [6.948761, 1.747582, 8.695896], [8.661428, 0.002503, 8.666061], [8.691263, 1.747582, 6.953395], [6.948776, 3.490069, 0.005775], [6.954741, 5.220103, 1.747415], [8.691263, 3.490084, 1.750854], [8.694372, 5.220103, 0.005775], [6.954643, 3.484201, 3.487473], [6.956146, 5.220103, 5.223375], [8.694701, 3.484103, 5.223375], [8.694701, 5.220103, 3.487375], [6.954643, 3.484201, 6.959277], [6.954741, 5.220103, 8.699334], [8.691263, 3.490084, 8.695896], [8.694701, 5.220103, 6.959375], [6.948776, 6.950138, 0.005775], [6.948761, 8.692624, 1.750854], [8.691263, 6.950123, 1.750854], [8.661428, 8.66279, 0.005775], [6.954643, 6.956005, 3.487473], [6.954741, 8.696063, 5.223375], [8.694701, 6.956103, 5.223375], [8.691263, 8.692624, 3.493355], [6.954643, 6.956005, 6.959277], [6.948761, 8.692624, 8.695896], [8.691263, 6.950123, 8.695896], [8.691263, 8.692624, 6.953395]]}, "relaxed_by_dft_angstrom": {"symbols": ["Pt", "Ni", "Ni", "Ni", "Ni", "Ni", "Ni", "Ni", "Ni", "Ni", "Ni", "Ni", "Ni", "Ni", "Ni", "Ni", "Ni", "Ni", "Ni", "Ni", "Ni", "Ni", "Ni", "Ni", "Ni", "Ni", "Ni", "Ni", "Ni", "Ni", "Ni", "Ni", "Ni", "Ni", "Ni", "Ni", "Ni", "Ni", "Ni", "Ni", "Ni", "Ni", "Ni", "Ni", "Ni", "Ni", "Ni", "Ni", "Ni", "Ni", "Ni", "Ni", "Ni", "Ni", "Ni", "Ni", "Ni", "Ni", "Ni", "Ni", "Ni", "Ni", "Ni", "Ni", "Ni", "Ni", "Ni", "Ni", "Ni", "Ni", "Ni", "Ni", "Ni", "Ni", "Ni", "Ni", "Ni", "Ni", "Ni", "Ni", "Ni", "Ni", "Ni", "Ni", "Ni", "Ni", "Ni", "Ni", "Ni", "Ni", "Ni", "Ni", "Ni", "Ni", "Ni", "Ni", "Ni", "Ni", "Ni", "Ni", "Ni", "Ni", "Ni", "Ni", "Ni", "Ni", "Ni", "Ni"], "cell": [[10.4352, 0.0, 0.0], [0.0, 10.4352, 0.0], [0.0, 0.0, 10.4352]], "positions": [[0.001142, 0.002503, 0.005775], [0.001142, 1.779751, 1.783023], [1.778389, 0.002503, 1.783023], [1.778389, 1.779751, 0.005775], [0.001142, 0.002503, 3.495235], [0.001142, 1.744503, 5.223375], [1.743141, 0.002503, 5.223375], [1.746171, 1.747533, 3.493385], [0.001142, 0.002503, 6.951515], [0.001142, 1.779751, 8.663727], [1.778389, 0.002503, 8.663727], [1.746171, 1.747533, 6.953365], [0.001142, 3.491964, 0.005775], [0.001142, 5.220103, 1.747775], [1.746171, 3.490113, 1.750804], [1.743141, 5.220103, 0.005775], [0.001142, 3.489671, 3.492943], [0.001142, 5.220103, 5.223375], [1.74266, 3.484202, 5.223375], [1.74266, 5.220103, 3.487474], [0.001142, 3.489671, 6.953807], [0.001142, 5.220103, 8.698975], [1.746171, 3.490113, 8.695945], [1.74266, 5.220103, 6.959276], [0.001142, 6.948243, 0.005775], [0.001142, 8.660455, 1.783023], [1.746171, 6.950093, 1.750804], [1.778389, 8.660455, 0.005775], [0.001142, 6.950535, 3.492943], [0.001142, 8.695703, 5.223375], [1.74266, 6.956004, 5.223375], [1.746171, 8.692674, 3.493385], [0.001142, 6.950535, 6.953807], [0.001142, 8.660455, 8.663727], [1.746171, 6.950093, 8.695945], [1.746171, 8.692674, 6.953365], [3.490602, 0.002503, 0.005775], [3.488751, 1.747533, 1.750804], [5.218742, 0.002503, 1.747775], [5.218742, 1.744503, 0.005775], [3.488309, 0.002503, 3.492943], [3.482841, 1.744022, 5.223375], [5.218742, 0.002503, 5.223375], [5.218742, 1.744022, 3.487474], [3.488309, 0.002503, 6.953807], [3.488751, 1.747533, 8.695945], [5.218742, 0.002503, 8.698975], [5.218742, 1.744022, 6.959276], [3.488309, 3.489671, 0.005775], [3.482841, 5.220103, 1.747293], [5.218742, 3.484202, 1.747293], [5.218742, 5.220103, 0.005775], [3.483026, 3.484388, 3.48766], [3.481405, 5.220103, 5.223375], [5.218742, 3.482767, 5.223375], [5.218742, 5.220103, 3.486039], [3.483026, 3.484388, 6.95909], [3.482841, 5.220103, 8.699457], [5.218742, 3.484202, 8.699457], [5.218742, 5.220103, 6.960711], [3.488309, 6.950535, 0.005775], [3.488751, 8.692674, 1.750804], [5.218742, 6.956004, 1.747293], [5.218742, 8.695703, 0.005775], [3.483026, 6.955819, 3.48766], [3.482841, 8.696185, 5.223375], [5.218742, 6.95744, 5.223375], [5.218742, 8.696185, 3.487474], [3.483026, 6.955819, 6.95909], [3.488751, 8.692674, 8.695945], [5.218742, 6.956004, 8.699457], [5.218742, 8.696185, 6.959276], [6.946881, 0.002503, 0.005775], [6.948732, 1.747533, 1.750804], [8.659094, 0.002503, 1.783023], [8.659094, 1.779751, 0.005775], [6.949174, 0.002503, 3.492943], [6.954643, 1.744022, 5.223375], [8.694342, 0.002503, 5.223375], [8.691312, 1.747533, 3.493385], [6.949174, 0.002503, 6.953807], [6.948732, 1.747533, 8.695945], [8.659094, 0.002503, 8.663727], [8.691312, 1.747533, 6.953365], [6.949174, 3.489671, 0.005775], [6.954643, 5.220103, 1.747293], [8.691312, 3.490113, 1.750804], [8.694342, 5.220103, 0.005775], [6.954457, 3.484388, 3.48766], [6.956078, 5.220103, 5.223375], [8.694823, 3.484202, 5.223375], [8.694823, 5.220103, 3.487474], [6.954457, 3.484388, 6.95909], [6.954643, 5.220103, 8.699457], [8.691312, 3.490113, 8.695945], [8.694823, 5.220103, 6.959276], [6.949174, 6.950535, 0.005775], [6.948732, 8.692674, 1.750804], [8.691312, 6.950093, 1.750804], [8.659094, 8.660455, 0.005775], [6.954457, 6.955819, 3.48766], [6.954643, 8.696185, 5.223375], [8.694823, 6.956004, 5.223375], [8.691312, 8.692674, 3.493385], [6.954457, 6.955819, 6.95909], [6.948732, 8.692674, 8.695945], [8.691312, 6.950093, 8.695945], [8.691312, 8.692674, 6.953365]]}}, {"cell": "clean Σ5(210) tilt boundary", "dft_version": "0.2.0", "k_mesh": [5, 4, 2], "energy_eV": -514375.4687607335, "stress_GPa": [[2.1371, 0.0001, -0.1348], [0.0001, 3.2277, -0.0637], [-0.1348, -0.0637, -0.5934]], "total_site_moment_bohr_magnetons": 72.12, "start_made_by": "relaxation in the learned potential PET-OMat", "start_angstrom": {"symbols": ["Ni", "Ni", "Ni", "Ni", "Ni", "Ni", "Ni", "Ni", "Ni", "Ni", "Ni", "Ni", "Ni", "Ni", "Ni", "Ni", "Ni", "Ni", "Ni", "Ni", "Ni", "Ni", "Ni", "Ni", "Ni", "Ni", "Ni", "Ni", "Ni", "Ni", "Ni", "Ni", "Ni", "Ni", "Ni", "Ni", "Ni", "Ni", "Ni", "Ni", "Ni", "Ni", "Ni", "Ni", "Ni", "Ni", "Ni", "Ni", "Ni", "Ni", "Ni", "Ni", "Ni", "Ni", "Ni", "Ni", "Ni", "Ni", "Ni", "Ni", "Ni", "Ni", "Ni", "Ni", "Ni", "Ni", "Ni", "Ni", "Ni", "Ni", "Ni", "Ni", "Ni", "Ni", "Ni", "Ni", "Ni", "Ni", "Ni", "Ni", "Ni", "Ni", "Ni", "Ni", "Ni", "Ni", "Ni", "Ni"], "cell": [[6.9568, 0.0, 0.0], [0.0, 7.777939, -0.0], [-0.028987, 1.490772, 17.769768]], "positions": [[1.725689, 1.976491, 14.00694], [3.465594, 3.524766, 14.529342], [1.725414, 5.067471, 15.390601], [1.724205, 2.766764, 16.230009], [3.46329, 4.294978, 16.908952], [6.940482, 1.99427, 17.748361], [1.750888, 2.046204, 0.839851], [3.490792, 3.594479, 1.362253], [3.485547, 1.214253, 2.464736], [1.741833, 2.018969, 4.109696], [1.741341, 7.460923, 3.548519], [6.948535, 8.245686, 12.904457], [1.735941, 1.999016, 11.820674], [3.474649, 3.552001, 11.259497], [3.475516, 1.204352, 10.425096], [1.737266, 2.798121, 9.601908], [1.737673, 8.230225, 8.861344], [3.477462, 2.002513, 8.084547], [1.73902, 3.568457, 7.284646], [1.739609, 1.229714, 6.507849], [3.479215, 2.772849, 5.767285], [3.480165, 0.477648, 4.944097], [3.464889, 5.86546, 14.00694], [5.204794, 7.413736, 14.529342], [3.464614, 8.956441, 15.390601], [3.463405, 6.655733, 16.230009], [5.20249, 8.183947, 16.908952], [1.722882, 5.88324, 17.748361], [3.490088, 5.935173, 0.839851], [5.229992, 7.483448, 1.362253], [5.224747, 5.103223, 2.464736], [3.481033, 5.907939, 4.109696], [3.480541, 3.571954, 3.548519], [1.730935, 4.356716, 12.904457], [3.475141, 5.887986, 11.820674], [5.213849, 7.44097, 11.259497], [5.214716, 5.093322, 10.425096], [3.476466, 6.68709, 9.601908], [3.476873, 4.341256, 8.861344], [5.216662, 5.891482, 8.084547], [3.47822, 7.457426, 7.284646], [3.478809, 5.118683, 6.507849], [5.218415, 6.661819, 5.767285], [5.219365, 4.366617, 4.944097], [5.204089, 1.976491, 14.00694], [6.943994, 3.524766, 14.529342], [5.203814, 5.067471, 15.390601], [5.202605, 2.766764, 16.230009], [6.94169, 4.294978, 16.908952], [3.462082, 1.99427, 17.748361], [5.229288, 2.046204, 0.839851], [6.969192, 3.594479, 1.362253], [6.963947, 1.214253, 2.464736], [5.220233, 2.018969, 4.109696], [5.219741, 7.460923, 3.548519], [3.470135, 8.245686, 12.904457], [5.214341, 1.999016, 11.820674], [6.953049, 3.552001, 11.259497], [6.953916, 1.204352, 10.425096], [5.215666, 2.798121, 9.601908], [5.216073, 8.230225, 8.861344], [6.955862, 2.002513, 8.084547], [5.21742, 3.568457, 7.284646], [5.218009, 1.229714, 6.507849], [6.957615, 2.772849, 5.767285], [6.958565, 0.477648, 4.944097], [6.943289, 5.86546, 14.00694], [1.726394, 7.413736, 14.529342], [6.943014, 8.956441, 15.390601], [6.941805, 6.655733, 16.230009], [1.72409, 8.183947, 16.908952], [5.201282, 5.88324, 17.748361], [6.968488, 5.935173, 0.839851], [1.751592, 7.483448, 1.362253], [1.746347, 5.103223, 2.464736], [6.959433, 5.907939, 4.109696], [6.958941, 3.571954, 3.548519], [5.209335, 4.356716, 12.904457], [6.953541, 5.887986, 11.820674], [1.735449, 7.44097, 11.259497], [1.736316, 5.093322, 10.425096], [6.954866, 6.68709, 9.601908], [6.955273, 4.341256, 8.861344], [1.738262, 5.891482, 8.084547], [6.95662, 7.457426, 7.284646], [6.957209, 5.118683, 6.507849], [1.740015, 6.661819, 5.767285], [1.740965, 4.366617, 4.944097]]}, "relaxed_by_dft_angstrom": {"symbols": ["Ni", "Ni", "Ni", "Ni", "Ni", "Ni", "Ni", "Ni", "Ni", "Ni", "Ni", "Ni", "Ni", "Ni", "Ni", "Ni", "Ni", "Ni", "Ni", "Ni", "Ni", "Ni", "Ni", "Ni", "Ni", "Ni", "Ni", "Ni", "Ni", "Ni", "Ni", "Ni", "Ni", "Ni", "Ni", "Ni", "Ni", "Ni", "Ni", "Ni", "Ni", "Ni", "Ni", "Ni", "Ni", "Ni", "Ni", "Ni", "Ni", "Ni", "Ni", "Ni", "Ni", "Ni", "Ni", "Ni", "Ni", "Ni", "Ni", "Ni", "Ni", "Ni", "Ni", "Ni", "Ni", "Ni", "Ni", "Ni", "Ni", "Ni", "Ni", "Ni", "Ni", "Ni", "Ni", "Ni", "Ni", "Ni", "Ni", "Ni", "Ni", "Ni", "Ni", "Ni", "Ni", "Ni", "Ni", "Ni"], "cell": [[6.9568, 0.0, 0.0], [0.0, 7.777939, 0.0], [-0.028987, 1.490772, 17.769768]], "positions": [[1.725985, 1.972552, 14.000252], [3.465675, 3.532944, 14.53777], [1.725301, 5.07047, 15.395501], [1.724402, 2.764962, 16.223142], [3.463093, 4.296779, 16.915819], [6.940594, 1.991271, 17.74346], [1.750807, 2.038026, 0.831423], [3.490496, 3.598417, 1.368941], [3.485881, 1.221099, 2.466996], [1.742325, 2.009432, 4.12137], [1.741879, 7.462393, 3.549347], [6.948201, 8.238841, 12.902197], [1.735403, 1.997546, 11.819846], [3.474157, 3.561537, 11.247823], [3.475233, 1.210341, 10.416541], [1.736974, 2.797215, 9.600503], [1.737571, 8.229402, 8.856808], [3.477402, 2.004237, 8.085435], [1.739079, 3.566733, 7.283758], [1.739711, 1.230537, 6.512385], [3.479508, 2.773755, 5.76869], [3.480449, 0.471659, 4.952652], [3.465185, 5.861522, 14.000252], [5.204875, 7.421913, 14.53777], [3.464501, 8.95944, 15.395501], [3.463602, 6.653932, 16.223142], [5.202293, 8.185749, 16.915819], [1.722994, 5.880241, 17.74346], [3.490007, 5.926995, 0.831423], [5.229696, 7.487387, 1.368941], [5.225081, 5.110068, 2.466996], [3.481525, 5.898402, 4.12137], [3.481079, 3.573424, 3.549347], [1.730601, 4.349871, 12.902197], [3.474603, 5.886515, 11.819846], [5.213357, 7.450507, 11.247823], [5.214433, 5.09931, 10.416541], [3.476174, 6.686184, 9.600503], [3.476771, 4.340433, 8.856808], [5.216602, 5.893207, 8.085435], [3.478279, 7.455702, 7.283758], [3.478911, 5.119506, 6.512385], [5.218708, 6.662724, 5.76869], [5.219649, 4.360629, 4.952652], [5.204385, 1.972552, 14.000252], [6.944075, 3.532944, 14.53777], [5.203701, 5.07047, 15.395501], [5.202802, 2.764962, 16.223142], [6.941493, 4.296779, 16.915819], [3.462194, 1.991271, 17.74346], [5.229207, 2.038026, 0.831423], [6.968896, 3.598417, 1.368941], [6.964281, 1.221099, 2.466996], [5.220725, 2.009432, 4.12137], [5.220279, 7.462393, 3.549347], [3.469801, 8.238841, 12.902197], [5.213803, 1.997546, 11.819846], [6.952557, 3.561537, 11.247823], [6.953633, 1.210341, 10.416541], [5.215374, 2.797215, 9.600503], [5.215971, 8.229402, 8.856808], [6.955802, 2.004237, 8.085435], [5.217479, 3.566733, 7.283758], [5.218111, 1.230537, 6.512385], [6.957908, 2.773755, 5.76869], [6.958849, 0.471659, 4.952652], [6.943585, 5.861522, 14.000252], [1.726475, 7.421913, 14.53777], [6.942901, 8.95944, 15.395501], [6.942002, 6.653932, 16.223142], [1.723893, 8.185749, 16.915819], [5.201394, 5.880241, 17.74346], [6.968407, 5.926995, 0.831423], [1.751296, 7.487387, 1.368941], [1.746681, 5.110068, 2.466996], [6.959925, 5.898402, 4.12137], [6.959479, 3.573424, 3.549347], [5.209001, 4.349871, 12.902197], [6.953003, 5.886515, 11.819846], [1.734957, 7.450507, 11.247823], [1.736033, 5.09931, 10.416541], [6.954574, 6.686184, 9.600503], [6.955171, 4.340433, 8.856808], [1.738202, 5.893207, 8.085435], [6.956679, 7.455702, 7.283758], [6.957311, 5.119506, 6.512385], [1.740308, 6.662724, 5.76869], [1.741249, 4.360629, 4.952652]]}}, {"cell": "Σ5(210) tilt boundary with one Pt", "site": "in place of one Ni, 0.0 Å from site 3, 12 neighbours at 2.58–2.64 Å and the next at 3.48, +0.3 µB", "energy_from_the_grain_eV": -0.669, "dft_version": "0.2.0", "k_mesh": [5, 4, 2], "energy_eV": -521067.82904542395, "stress_GPa": [[1.2696, 0.0003, -0.14], [0.0003, 2.4293, -0.0561], [-0.14, -0.0561, -1.7223]], "total_site_moment_bohr_magnetons": 71.69, "start_made_by": "relaxation in the learned potential PET-OMat", "start_angstrom": {"symbols": ["Ni", "Ni", "Ni", "Ni", "Ni", "Ni", "Ni", "Ni", "Ni", "Ni", "Ni", "Ni", "Ni", "Ni", "Ni", "Ni", "Ni", "Ni", "Ni", "Ni", "Ni", "Ni", "Ni", "Ni", "Ni", "Ni", "Ni", "Ni", "Ni", "Ni", "Ni", "Ni", "Ni", "Ni", "Ni", "Ni", "Ni", "Ni", "Ni", "Ni", "Ni", "Ni", "Ni", "Ni", "Ni", "Ni", "Ni", "Ni", "Ni", "Ni", "Ni", "Ni", "Ni", "Ni", "Ni", "Pt", "Ni", "Ni", "Ni", "Ni", "Ni", "Ni", "Ni", "Ni", "Ni", "Ni", "Ni", "Ni", "Ni", "Ni", "Ni", "Ni", "Ni", "Ni", "Ni", "Ni", "Ni", "Ni", "Ni", "Ni", "Ni", "Ni", "Ni", "Ni", "Ni", "Ni", "Ni", "Ni"], "cell": [[6.9568, 0.0, 0.0], [0.0, 7.777939, 0.0], [-0.028987, 1.490772, 17.769768]], "positions": [[1.698892, 1.996902, 14.018204], [3.466361, 3.539903, 14.555381], [1.725957, 5.075704, 15.41446], [1.724181, 2.776355, 16.246237], [3.464087, 4.306576, 16.931485], [6.941462, 2.00671, 17.769333], [1.751736, 2.051926, 0.851924], [3.490711, 3.610513, 1.379182], [3.485285, 1.226932, 2.480073], [1.74136, 2.01071, 4.122599], [1.740865, 7.461295, 3.559335], [6.948541, 8.22666, 12.909116], [1.705138, 2.009976, 11.813092], [3.474049, 3.554915, 11.243879], [3.475067, 1.216574, 10.387931], [1.735563, 2.79395, 9.590348], [1.73701, 8.226327, 8.838356], [3.477015, 2.002206, 8.075322], [1.739575, 3.563963, 7.278719], [1.739577, 1.229213, 6.505903], [3.479019, 2.772657, 5.766102], [3.479679, 0.471502, 4.954523], [3.465586, 5.856369, 14.01654], [5.236574, 7.424869, 14.602313], [3.46517, 8.979785, 15.437217], [3.464541, 6.660961, 16.247422], [5.203376, 8.196483, 16.947026], [1.725012, 5.890168, 17.76066], [3.490704, 5.939355, 0.853369], [5.22881, 7.503196, 1.385632], [5.224869, 5.113485, 2.477237], [3.481053, 5.89884, 4.124317], [3.479912, 3.573956, 3.554385], [1.724746, 4.345099, 12.908308], [3.473964, 5.863355, 11.812634], [5.24139, 7.441735, 11.200075], [5.2145, 5.09124, 10.408527], [3.475715, 6.67828, 9.588867], [3.476387, 4.335131, 8.85203], [5.214536, 5.886996, 8.079764], [3.477768, 7.451748, 7.278021], [3.47849, 5.115967, 6.509331], [5.218134, 6.659592, 5.770633], [5.218952, 4.360538, 4.953419], [5.232871, 1.997486, 14.018835], [6.944859, 3.551844, 14.567648], [5.204524, 5.075553, 15.414253], [5.204974, 2.776361, 16.246573], [6.942317, 4.306635, 16.935671], [3.46303, 2.006138, 17.765362], [5.229279, 2.051907, 0.852346], [6.969476, 3.612468, 1.379476], [6.964726, 1.225727, 2.479225], [5.220434, 2.010773, 4.122089], [5.219075, 7.461769, 3.559415], [3.469308, 8.232458, 12.909544], [5.242156, 2.00924, 11.813643], [6.952097, 3.568258, 11.231078], [6.953225, 1.212029, 10.390817], [5.215776, 2.79407, 9.590733], [5.215715, 8.226164, 8.838618], [6.955285, 2.002868, 8.072933], [5.215918, 3.564024, 7.278858], [5.217249, 1.229113, 6.50576], [6.957348, 2.772971, 5.767032], [6.95835, 0.47152, 4.954612], [6.944044, 5.864782, 14.00816], [1.696218, 7.424747, 14.601796], [6.943695, 8.975942, 15.434577], [6.942827, 6.658175, 16.248165], [1.724438, 8.196365, 16.946816], [5.2011, 5.889854, 17.760693], [6.968727, 5.940349, 0.852773], [1.753045, 7.503029, 1.385337], [1.746644, 5.11404, 2.477654], [6.959193, 5.899003, 4.124244], [6.958452, 3.574234, 3.55477], [5.215241, 4.344522, 12.908191], [6.952522, 5.878449, 11.821205], [1.706211, 7.441291, 11.198726], [1.735437, 5.090609, 10.408635], [6.953872, 6.67535, 9.586888], [6.954771, 4.335603, 8.847489], [1.739112, 5.88684, 8.079772], [6.956105, 7.451966, 7.278398], [6.956698, 5.116817, 6.509635], [1.739839, 6.659602, 5.770708], [1.740735, 4.360791, 4.953465]]}, "relaxed_by_dft_angstrom": {"symbols": ["Ni", "Ni", "Ni", "Ni", "Ni", "Ni", "Ni", "Ni", "Ni", "Ni", "Ni", "Ni", "Ni", "Ni", "Ni", "Ni", "Ni", "Ni", "Ni", "Ni", "Ni", "Ni", "Ni", "Ni", "Ni", "Ni", "Ni", "Ni", "Ni", "Ni", "Ni", "Ni", "Ni", "Ni", "Ni", "Ni", "Ni", "Ni", "Ni", "Ni", "Ni", "Ni", "Ni", "Ni", "Ni", "Ni", "Ni", "Ni", "Ni", "Ni", "Ni", "Ni", "Ni", "Ni", "Ni", "Pt", "Ni", "Ni", "Ni", "Ni", "Ni", "Ni", "Ni", "Ni", "Ni", "Ni", "Ni", "Ni", "Ni", "Ni", "Ni", "Ni", "Ni", "Ni", "Ni", "Ni", "Ni", "Ni", "Ni", "Ni", "Ni", "Ni", "Ni", "Ni", "Ni", "Ni", "Ni", "Ni"], "cell": [[6.9568, 0.0, 0.0], [0.0, 7.777939, 0.0], [-0.028987, 1.490772, 17.769768]], "positions": [[1.698892, 1.996902, 14.018204], [3.466361, 3.539903, 14.555381], [1.725957, 5.075704, 15.41446], [1.724181, 2.776355, 16.246237], [3.464087, 4.306576, 16.931485], [6.941462, 2.00671, 17.769333], [1.751736, 2.051926, 0.851924], [3.490711, 3.610513, 1.379182], [3.485285, 1.226932, 2.480073], [1.74136, 2.01071, 4.122599], [1.740865, 7.461295, 3.559335], [6.948541, 8.22666, 12.909116], [1.705138, 2.009976, 11.813092], [3.474049, 3.554915, 11.243879], [3.475067, 1.216574, 10.387931], [1.735563, 2.79395, 9.590348], [1.73701, 8.226327, 8.838356], [3.477015, 2.002206, 8.075322], [1.739575, 3.563963, 7.278719], [1.739577, 1.229213, 6.505903], [3.479019, 2.772657, 5.766102], [3.479679, 0.471502, 4.954523], [3.465586, 5.856369, 14.01654], [5.236574, 7.424869, 14.602313], [3.46517, 8.979785, 15.437217], [3.464541, 6.660961, 16.247422], [5.203376, 8.196483, 16.947026], [1.725012, 5.890168, 17.76066], [3.490704, 5.939355, 0.853369], [5.22881, 7.503196, 1.385632], [5.224869, 5.113485, 2.477237], [3.481053, 5.89884, 4.124317], [3.479912, 3.573956, 3.554385], [1.724746, 4.345099, 12.908308], [3.473964, 5.863355, 11.812634], [5.24139, 7.441735, 11.200075], [5.2145, 5.09124, 10.408527], [3.475715, 6.67828, 9.588867], [3.476387, 4.335131, 8.85203], [5.214536, 5.886996, 8.079764], [3.477768, 7.451748, 7.278021], [3.47849, 5.115967, 6.509331], [5.218134, 6.659592, 5.770633], [5.218952, 4.360538, 4.953419], [5.232871, 1.997486, 14.018835], [6.944859, 3.551844, 14.567648], [5.204524, 5.075553, 15.414253], [5.204974, 2.776361, 16.246573], [6.942317, 4.306635, 16.935671], [3.46303, 2.006138, 17.765362], [5.229279, 2.051907, 0.852346], [6.969476, 3.612468, 1.379476], [6.964726, 1.225727, 2.479225], [5.220434, 2.010773, 4.122089], [5.219075, 7.461769, 3.559415], [3.469308, 8.232458, 12.909544], [5.242156, 2.00924, 11.813643], [6.952097, 3.568258, 11.231078], [6.953225, 1.212029, 10.390817], [5.215776, 2.79407, 9.590733], [5.215715, 8.226164, 8.838618], [6.955285, 2.002868, 8.072933], [5.215918, 3.564024, 7.278858], [5.217249, 1.229113, 6.50576], [6.957348, 2.772971, 5.767032], [6.95835, 0.47152, 4.954612], [6.944044, 5.864782, 14.00816], [1.696218, 7.424747, 14.601796], [6.943695, 8.975942, 15.434577], [6.942827, 6.658175, 16.248165], [1.724438, 8.196365, 16.946816], [5.2011, 5.889854, 17.760693], [6.968727, 5.940349, 0.852773], [1.753045, 7.503029, 1.385337], [1.746644, 5.11404, 2.477654], [6.959193, 5.899003, 4.124244], [6.958452, 3.574234, 3.55477], [5.215241, 4.344522, 12.908191], [6.952522, 5.878449, 11.821205], [1.706211, 7.441291, 11.198726], [1.735437, 5.090609, 10.408635], [6.953872, 6.67535, 9.586888], [6.954771, 4.335603, 8.847489], [1.739112, 5.88684, 8.079772], [6.956105, 7.451966, 7.278398], [6.956698, 5.116817, 6.509635], [1.739839, 6.659602, 5.770708], [1.740735, 4.360791, 4.953465]]}}, {"cell": "Σ5(210) tilt boundary with one Pt", "site": "in place of one Ni, 0.1 Å from site 2, 11 neighbours at 2.47–2.63 Å and the next at 3.18, +0.3 µB", "energy_from_the_grain_eV": -0.275, "dft_version": "0.2.0", "k_mesh": [5, 4, 2], "energy_eV": -521067.4419733197, "stress_GPa": [[1.0203, -0.0009, -0.1387], [-0.0009, 2.0064, -0.2114], [-0.1387, -0.2114, -1.3529]], "total_site_moment_bohr_magnetons": 71.63, "start_made_by": "relaxation in the learned potential PET-OMat", "start_angstrom": {"symbols": ["Ni", "Ni", "Ni", "Ni", "Ni", "Ni", "Ni", "Ni", "Ni", "Ni", "Ni", "Ni", "Ni", "Ni", "Ni", "Ni", "Ni", "Ni", "Ni", "Ni", "Ni", "Ni", "Ni", "Ni", "Ni", "Ni", "Ni", "Ni", "Ni", "Ni", "Ni", "Pt", "Ni", "Ni", "Ni", "Ni", "Ni", "Ni", "Ni", "Ni", "Ni", "Ni", "Ni", "Ni", "Ni", "Ni", "Ni", "Ni", "Ni", "Ni", "Ni", "Ni", "Ni", "Ni", "Ni", "Ni", "Ni", "Ni", "Ni", "Ni", "Ni", "Ni", "Ni", "Ni", "Ni", "Ni", "Ni", "Ni", "Ni", "Ni", "Ni", "Ni", "Ni", "Ni", "Ni", "Ni", "Ni", "Ni", "Ni", "Ni", "Ni", "Ni", "Ni", "Ni", "Ni", "Ni", "Ni", "Ni"], "cell": [[6.9568, 0.0, 0.0], [0.0, 7.777939, 0.0], [-0.028987, 1.490772, 17.769768]], "positions": [[1.725505, 1.955211, 14.007404], [3.465449, 3.517237, 14.53327], [1.725756, 5.053357, 15.392912], [1.726648, 2.749012, 16.222498], [3.463177, 4.27973, 16.909242], [6.940767, 1.981851, 17.73902], [1.760936, 2.02142, 0.82183], [3.490462, 3.586414, 1.361071], [3.485927, 1.20513, 2.468753], [1.724491, 2.025906, 4.150344], [1.658274, 7.531807, 3.54704], [6.94821, 8.239975, 12.910425], [1.734962, 2.011639, 11.831402], [3.474585, 3.574805, 11.257733], [3.475513, 1.224041, 10.433968], [1.736875, 2.813833, 9.617006], [1.73921, 8.246105, 8.877041], [3.477543, 2.021874, 8.111137], [1.739918, 3.585157, 7.30719], [1.745494, 1.251468, 6.541255], [3.479539, 2.790674, 5.798556], [3.480654, 0.518168, 4.955605], [3.464353, 5.847446, 14.006056], [5.205041, 7.406136, 14.534927], [3.464415, 8.943173, 15.396882], [3.463581, 6.640226, 16.225947], [5.19969, 8.170378, 16.913728], [1.723344, 5.8608, 17.731702], [3.489423, 5.911327, 0.848692], [5.238567, 7.470623, 1.367501], [5.291965, 5.073452, 2.425223], [3.481743, 5.925643, 4.011125], [3.479808, 3.498541, 3.54156], [1.731505, 4.351143, 12.906985], [3.474951, 5.899901, 11.829241], [5.213708, 7.463051, 11.260352], [5.214189, 5.114829, 10.42727], [3.476177, 6.702571, 9.613509], [3.476939, 4.359835, 8.869812], [5.216258, 5.913168, 8.098697], [3.478274, 7.476393, 7.29874], [3.478909, 5.139469, 6.528528], [5.232961, 6.690556, 5.784413], [5.233539, 4.347182, 4.975696], [5.204061, 1.95568, 14.007356], [6.944202, 3.515918, 14.531739], [5.202795, 5.053436, 15.392416], [5.200598, 2.748965, 16.222518], [6.941285, 4.279333, 16.905884], [3.462188, 1.969475, 17.744753], [5.218507, 2.021138, 0.821686], [6.967954, 3.569192, 1.354049], [6.963804, 1.263942, 2.456616], [5.23779, 2.026529, 4.149607], [5.303152, 7.53264, 3.547087], [3.469664, 8.239875, 12.910553], [5.214481, 2.011019, 11.831292], [6.952567, 3.574832, 11.259556], [6.954084, 1.224262, 10.431367], [5.21568, 2.813761, 9.616969], [5.21472, 8.245983, 8.876908], [6.955913, 2.021524, 8.105468], [5.216782, 3.585306, 7.307106], [5.212378, 1.251509, 6.54131], [6.957747, 2.796929, 5.795823], [6.958619, 0.504755, 5.007807], [6.943411, 5.843393, 14.002787], [1.725981, 7.406282, 14.535656], [6.942623, 8.944638, 15.39931], [6.942058, 6.638399, 16.213498], [1.726535, 8.170384, 16.914091], [5.200996, 5.861157, 17.731514], [6.968467, 5.911621, 0.795356], [1.741862, 7.470895, 1.368025], [1.679637, 5.070878, 2.425757], [6.959575, 5.899164, 4.14646], [6.959328, 3.575838, 3.551806], [5.208009, 4.351387, 12.907143], [6.952935, 5.89951, 11.827762], [1.735034, 7.463096, 11.260897], [1.737059, 5.114798, 10.427617], [6.954827, 6.701935, 9.614614], [6.955357, 4.357552, 8.875204], [1.738806, 5.913012, 8.098746], [6.956872, 7.475173, 7.310551], [6.957314, 5.137051, 6.535494], [1.726204, 6.690386, 5.784258], [1.72714, 4.347153, 4.97615]]}, "relaxed_by_dft_angstrom": {"symbols": ["Ni", "Ni", "Ni", "Ni", "Ni", "Ni", "Ni", "Ni", "Ni", "Ni", "Ni", "Ni", "Ni", "Ni", "Ni", "Ni", "Ni", "Ni", "Ni", "Ni", "Ni", "Ni", "Ni", "Ni", "Ni", "Ni", "Ni", "Ni", "Ni", "Ni", "Ni", "Pt", "Ni", "Ni", "Ni", "Ni", "Ni", "Ni", "Ni", "Ni", "Ni", "Ni", "Ni", "Ni", "Ni", "Ni", "Ni", "Ni", "Ni", "Ni", "Ni", "Ni", "Ni", "Ni", "Ni", "Ni", "Ni", "Ni", "Ni", "Ni", "Ni", "Ni", "Ni", "Ni", "Ni", "Ni", "Ni", "Ni", "Ni", "Ni", "Ni", "Ni", "Ni", "Ni", "Ni", "Ni", "Ni", "Ni", "Ni", "Ni", "Ni", "Ni", "Ni", "Ni", "Ni", "Ni", "Ni", "Ni"], "cell": [[6.9568, 0.0, 0.0], [0.0, 7.777939, 0.0], [-0.028987, 1.490772, 17.769768]], "positions": [[1.725607, 1.958202, 14.007554], [3.465534, 3.518448, 14.532171], [1.725243, 5.05382, 15.391964], [1.725644, 2.748068, 16.223137], [3.462789, 4.279156, 16.907718], [6.94054, 1.978328, 17.740377], [1.757615, 2.021527, 0.819844], [3.490454, 3.579573, 1.361075], [3.486223, 1.213085, 2.463032], [1.723488, 2.029584, 4.146151], [1.666168, 7.535525, 3.547387], [6.948082, 8.240439, 12.90955], [1.735745, 2.009126, 11.831354], [3.474192, 3.571773, 11.259417], [3.47532, 1.221628, 10.43443], [1.737616, 2.812998, 9.617622], [1.738562, 8.246116, 8.877596], [3.477465, 2.021681, 8.110419], [1.739226, 3.584227, 7.30827], [1.745434, 1.25141, 6.540094], [3.479441, 2.790906, 5.798503], [3.48054, 0.524332, 4.957546], [3.465074, 5.849336, 14.006999], [5.204804, 7.407644, 14.534371], [3.464256, 8.943751, 15.395142], [3.463175, 6.638831, 16.227239], [5.198553, 8.16951, 16.913031], [1.722814, 5.860663, 17.733208], [3.489787, 5.910788, 0.845418], [5.236675, 7.469144, 1.368305], [5.28723, 5.070692, 2.418203], [3.482142, 5.927558, 4.020663], [3.480765, 3.499994, 3.540908], [1.731696, 4.352134, 12.906657], [3.474665, 5.898517, 11.829638], [5.213826, 7.45961, 11.261994], [5.213494, 5.11226, 10.42893], [3.476272, 6.701667, 9.614152], [3.476857, 4.360586, 8.867731], [5.217107, 5.912299, 8.099831], [3.478379, 7.47676, 7.300851], [3.479003, 5.139569, 6.529126], [5.236702, 6.693619, 5.78709], [5.238741, 4.347079, 4.978606], [5.204454, 1.958099, 14.007584], [6.943919, 3.517598, 14.53046], [5.203365, 5.053795, 15.391964], [5.201041, 2.748013, 16.22309], [6.941303, 4.277886, 16.905096], [3.461804, 1.970368, 17.744255], [5.221693, 2.021434, 0.819215], [6.967953, 3.568527, 1.353399], [6.963591, 1.259476, 2.45934], [5.239216, 2.029733, 4.145876], [5.296611, 7.535969, 3.547284], [3.469676, 8.24009, 12.909761], [5.213689, 2.009184, 11.831379], [6.952617, 3.570957, 11.261757], [6.953683, 1.222196, 10.432745], [5.214855, 2.813017, 9.617621], [5.215117, 8.24613, 8.877551], [6.955873, 2.021436, 8.105949], [5.217409, 3.58417, 7.308215], [5.212555, 1.25149, 6.53998], [6.958008, 2.795116, 5.794351], [6.958999, 0.503938, 5.002238], [6.94339, 5.847132, 14.003789], [1.726228, 7.407646, 14.534285], [6.942753, 8.943856, 15.397846], [6.941837, 6.638753, 16.216449], [1.727153, 8.169474, 16.913255], [5.200931, 5.860811, 17.732778], [6.968189, 5.911289, 0.801643], [1.74404, 7.468973, 1.368871], [1.68421, 5.069004, 2.418509], [6.959813, 5.905793, 4.14099], [6.959755, 3.584292, 3.552663], [5.207692, 4.352081, 12.906642], [6.953142, 5.897024, 11.828124], [1.734561, 7.459618, 11.261924], [1.737116, 5.112265, 10.428885], [6.954622, 6.700911, 9.614871], [6.955215, 4.35623, 8.877871], [1.737872, 5.912324, 8.099813], [6.956829, 7.475323, 7.309481], [6.957367, 5.13613, 6.535181], [1.722835, 6.693405, 5.786861], [1.722309, 4.34744, 4.978705]]}}, {"cell": "Σ5(210) tilt boundary with one Pt", "site": "in place of one Ni, 0.0 Å from site 4, with like sites only 2.48 Å apart, 12 neighbours at 2.46–2.61 Å and the next at 3.36, +0.3 µB", "energy_from_the_grain_eV": -0.038, "dft_version": "0.2.0", "k_mesh": [5, 4, 2], "energy_eV": -521067.1979717617, "stress_GPa": [[0.7931, -0.0007, -0.1314], [-0.0007, 2.038, -0.0819], [-0.1314, -0.0819, -1.7293]], "total_site_moment_bohr_magnetons": 71.57, "start_made_by": "relaxation in the learned potential PET-OMat", "start_angstrom": {"symbols": ["Ni", "Ni", "Pt", "Ni", "Ni", "Ni", "Ni", "Ni", "Ni", "Ni", "Ni", "Ni", "Ni", "Ni", "Ni", "Ni", "Ni", "Ni", "Ni", "Ni", "Ni", "Ni", "Ni", "Ni", "Ni", "Ni", "Ni", "Ni", "Ni", "Ni", "Ni", "Ni", "Ni", "Ni", "Ni", "Ni", "Ni", "Ni", "Ni", "Ni", "Ni", "Ni", "Ni", "Ni", "Ni", "Ni", "Ni", "Ni", "Ni", "Ni", "Ni", "Ni", "Ni", "Ni", "Ni", "Ni", "Ni", "Ni", "Ni", "Ni", "Ni", "Ni", "Ni", "Ni", "Ni", "Ni", "Ni", "Ni", "Ni", "Ni", "Ni", "Ni", "Ni", "Ni", "Ni", "Ni", "Ni", "Ni", "Ni", "Ni", "Ni", "Ni", "Ni", "Ni", "Ni", "Ni", "Ni", "Ni"], "cell": [[6.9568, 0.0, 0.0], [0.0, 7.777939, 0.0], [-0.028987, 1.490772, 17.769768]], "positions": [[1.725187, 2.016888, 14.002831], [3.515528, 3.536022, 14.511185], [1.724869, 5.08512, 15.365683], [1.724316, 2.741047, 16.262701], [3.494632, 4.28679, 16.961101], [6.938065, 1.99187, 17.768646], [1.75037, 2.041559, 0.870598], [3.493707, 3.602707, 1.394659], [3.484268, 1.218941, 2.488182], [1.741811, 2.009049, 4.132376], [1.74146, 7.461443, 3.56015], [6.941496, 8.255391, 12.895247], [1.735729, 1.985248, 11.819347], [3.472864, 3.549775, 11.234469], [3.475882, 1.200765, 10.414052], [1.73707, 2.786639, 9.599087], [1.737638, 8.222964, 8.85652], [3.477655, 1.996909, 8.088058], [1.738985, 3.56087, 7.288219], [1.739576, 1.226946, 6.517975], [3.479216, 2.769811, 5.77861], [3.478928, 0.471138, 4.96193], [3.55541, 5.927343, 13.959866], [5.204394, 7.477475, 14.583814], [3.457764, 8.981194, 15.407029], [3.491077, 6.68366, 16.245458], [5.202305, 8.207075, 16.947364], [1.722998, 5.897071, 17.790391], [3.492336, 5.933952, 0.85938], [5.229325, 7.49306, 1.394011], [5.22461, 5.1123, 2.49075], [3.480754, 5.898715, 4.132323], [3.47969, 3.573021, 3.568165], [1.731819, 4.351464, 12.858498], [3.469442, 5.870815, 11.79083], [5.21395, 7.440431, 11.247249], [5.214902, 5.0914, 10.400843], [3.475867, 6.681844, 9.592063], [3.477413, 4.333046, 8.851525], [5.216798, 5.88835, 8.083101], [3.478198, 7.451888, 7.285179], [3.4787, 5.116012, 6.51617], [5.218528, 6.659727, 5.776639], [5.21927, 4.359469, 4.963631], [5.204492, 1.97131, 13.992194], [6.89426, 3.536089, 14.511371], [5.203411, 5.082715, 15.42308], [5.203127, 2.761834, 16.229051], [6.910133, 4.286739, 16.961551], [3.465232, 1.992256, 17.768537], [5.229421, 2.038573, 0.861148], [6.965116, 3.603182, 1.39506], [6.965358, 1.218104, 2.488256], [5.22045, 2.009673, 4.131683], [5.219258, 7.462798, 3.567938], [3.477037, 8.254553, 12.895103], [5.213507, 1.991834, 11.812482], [6.954543, 3.549622, 11.234858], [6.953764, 1.20089, 10.4142], [5.215385, 2.788741, 9.597607], [5.2162, 8.222854, 8.856985], [6.955547, 1.996974, 8.088204], [5.217416, 3.561188, 7.28662], [5.218015, 1.226517, 6.517102], [6.95781, 2.769714, 5.7787], [6.959905, 0.470996, 4.961683], [6.851719, 5.928226, 13.959568], [1.726972, 7.472904, 14.503621], [6.949599, 8.980664, 15.407308], [6.91489, 6.683411, 16.245734], [1.724197, 8.186776, 16.92957], [5.201509, 5.893208, 17.775762], [6.965894, 5.934209, 0.859766], [1.751317, 7.488826, 1.382406], [1.746513, 5.111124, 2.488557], [6.959947, 5.899007, 4.132038], [6.959247, 3.573279, 3.56841], [5.208822, 4.348166, 12.868598], [6.958477, 5.870502, 11.791747], [1.735127, 7.443579, 11.247803], [1.736351, 5.09094, 10.396713], [6.955144, 6.681735, 9.592422], [6.954815, 4.332963, 8.851561], [1.738183, 5.888514, 8.081254], [6.956761, 7.451946, 7.285232], [6.957315, 5.116013, 6.515926], [1.740184, 6.660777, 5.77404], [1.741048, 4.359223, 4.964511]]}, "relaxed_by_dft_angstrom": {"symbols": ["Ni", "Ni", "Pt", "Ni", "Ni", "Ni", "Ni", "Ni", "Ni", "Ni", "Ni", "Ni", "Ni", "Ni", "Ni", "Ni", "Ni", "Ni", "Ni", "Ni", "Ni", "Ni", "Ni", "Ni", "Ni", "Ni", "Ni", "Ni", "Ni", "Ni", "Ni", "Ni", "Ni", "Ni", "Ni", "Ni", "Ni", "Ni", "Ni", "Ni", "Ni", "Ni", "Ni", "Ni", "Ni", "Ni", "Ni", "Ni", "Ni", "Ni", "Ni", "Ni", "Ni", "Ni", "Ni", "Ni", "Ni", "Ni", "Ni", "Ni", "Ni", "Ni", "Ni", "Ni", "Ni", "Ni", "Ni", "Ni", "Ni", "Ni", "Ni", "Ni", "Ni", "Ni", "Ni", "Ni", "Ni", "Ni", "Ni", "Ni", "Ni", "Ni", "Ni", "Ni", "Ni", "Ni", "Ni", "Ni"], "cell": [[6.9568, 0.0, 0.0], [0.0, 7.777939, 0.0], [-0.028987, 1.490772, 17.769768]], "positions": [[1.725883, 2.015503, 14.000939], [3.519925, 3.530543, 14.506918], [1.724844, 5.082819, 15.364494], [1.723865, 2.736813, 16.263033], [3.494236, 4.287834, 16.961228], [6.93764, 1.993858, 17.769231], [1.750498, 2.040805, 0.87112], [3.493136, 3.603104, 1.394071], [3.48399, 1.216967, 2.488131], [1.742287, 2.009869, 4.130766], [1.741802, 7.461672, 3.561666], [6.943401, 8.254966, 12.895996], [1.73555, 1.984437, 11.817836], [3.472118, 3.549721, 11.235851], [3.476333, 1.200358, 10.414355], [1.737027, 2.786205, 9.597909], [1.737637, 8.223368, 8.856819], [3.477541, 1.997065, 8.087279], [1.739119, 3.561075, 7.287759], [1.739725, 1.226628, 6.516629], [3.479627, 2.770055, 5.777822], [3.479672, 0.47181, 4.960907], [3.555622, 5.926609, 13.961819], [5.204112, 7.470532, 14.577181], [3.458857, 8.98064, 15.406974], [3.493789, 6.688035, 16.248106], [5.202053, 8.208469, 16.945833], [1.722594, 5.900232, 17.794283], [3.493529, 5.935478, 0.861311], [5.229446, 7.494286, 1.392575], [5.224867, 5.111951, 2.490582], [3.480894, 5.899611, 4.131064], [3.480414, 3.572733, 3.567434], [1.73234, 4.352775, 12.853832], [3.471861, 5.872608, 11.793721], [5.213673, 7.441775, 11.246184], [5.214804, 5.090114, 10.402461], [3.475222, 6.68058, 9.59268], [3.477212, 4.33299, 8.852025], [5.216706, 5.888152, 8.083564], [3.478138, 7.451855, 7.284929], [3.478753, 5.115648, 6.515398], [5.218687, 6.659497, 5.77646], [5.219574, 4.360142, 4.962368], [5.20416, 1.969516, 13.993219], [6.88943, 3.530193, 14.507129], [5.203466, 5.083451, 15.423111], [5.202658, 2.766104, 16.2306], [6.909865, 4.287993, 16.961306], [3.464617, 1.993891, 17.769243], [5.22903, 2.040068, 0.862816], [6.965731, 3.603168, 1.394149], [6.96587, 1.217186, 2.488125], [5.220645, 2.010154, 4.130017], [5.220272, 7.462109, 3.567363], [3.474967, 8.254161, 12.895897], [5.213839, 1.993556, 11.812696], [6.955032, 3.549785, 11.236387], [6.952777, 1.200466, 10.414374], [5.21555, 2.788186, 9.59712], [5.21609, 8.222172, 8.856501], [6.955788, 1.997045, 8.087231], [5.217503, 3.561428, 7.286583], [5.218117, 1.226389, 6.516523], [6.957735, 2.770066, 5.777852], [6.959545, 0.471837, 4.960944], [6.851923, 5.927557, 13.96166], [1.726688, 7.476237, 14.507676], [6.948127, 8.980173, 15.406745], [6.911242, 6.687861, 16.248306], [1.723679, 8.189634, 16.9298], [5.201093, 5.89198, 17.775936], [6.96435, 5.935466, 0.861425], [1.751015, 7.488145, 1.38424], [1.746519, 5.110567, 2.486854], [6.960459, 5.89958, 4.131109], [6.959961, 3.572749, 3.567502], [5.208708, 4.347816, 12.871035], [6.956509, 5.87246, 11.794424], [1.735091, 7.442106, 11.24917], [1.736151, 5.089127, 10.400662], [6.955872, 6.680522, 9.592909], [6.954976, 4.332953, 8.852055], [1.738282, 5.888564, 8.081986], [6.956889, 7.451812, 7.284984], [6.957495, 5.115642, 6.515413], [1.740299, 6.66047, 5.773885], [1.741199, 4.359818, 4.963356]]}}, {"cell": "clean Σ9(221) tilt boundary", "dft_version": "0.2.0", "k_mesh": [5, 5, 2], "energy_eV": -561138.5082560682, "stress_GPa": [[1.4584, -0.0, 0.0], [-0.0, -0.1694, -0.0], [0.0, -0.0, -0.5328]], "total_site_moment_bohr_magnetons": 76.3, "start_made_by": "relaxation in the learned potential PET-OMat", "start_angstrom": {"symbols": ["Ni", "Ni", "Ni", "Ni", "Ni", "Ni", "Ni", "Ni", "Ni", "Ni", "Ni", "Ni", "Ni", "Ni", "Ni", "Ni", "Ni", "Ni", "Ni", "Ni", "Ni", "Ni", "Ni", "Ni", "Ni", "Ni", "Ni", "Ni", "Ni", "Ni", "Ni", "Ni", "Ni", "Ni", "Ni", "Ni", "Ni", "Ni", "Ni", "Ni", "Ni", "Ni", "Ni", "Ni", "Ni", "Ni", "Ni", "Ni", "Ni", "Ni", "Ni", "Ni", "Ni", "Ni", "Ni", "Ni", "Ni", "Ni", "Ni", "Ni", "Ni", "Ni", "Ni", "Ni", "Ni", "Ni", "Ni", "Ni", "Ni", "Ni", "Ni", "Ni", "Ni", "Ni", "Ni", "Ni", "Ni", "Ni", "Ni", "Ni", "Ni", "Ni", "Ni", "Ni", "Ni", "Ni", "Ni", "Ni", "Ni", "Ni", "Ni", "Ni", "Ni", "Ni", "Ni", "Ni"], "cell": [[7.378801, -0.0, -0.0], [0.0, 7.378801, -0.0], [0.0, 0.0, 19.057389]], "positions": [[3.07473, 4.954453, 14.376013], [4.304531, 1.265053, 15.427289], [3.07473, 3.251976, 15.909833], [4.304531, 5.379614, 16.408877], [3.07473, 7.372618, 17.054974], [4.304531, 2.057032, 17.678856], [3.07473, 4.133414, 18.191449], [4.304531, 6.157367, 18.790021], [0.61513, 0.814702, 0.331964], [1.84493, 2.904012, 0.885254], [0.61513, 4.940148, 1.484586], [1.84493, 6.964101, 2.083158], [0.61513, 1.661682, 2.595752], [1.84493, 3.724896, 3.219634], [0.61513, 5.717901, 3.86573], [1.84493, 0.466738, 4.364774], [1.84493, 6.941376, 13.893469], [3.07473, 1.690213, 13.394425], [1.84493, 3.683218, 12.748328], [3.07473, 5.746432, 12.124446], [1.84493, 0.444014, 11.611853], [3.07473, 2.467966, 11.013281], [1.84493, 4.504102, 10.413949], [3.07473, 6.593412, 9.860659], [1.84493, 1.250748, 9.261327], [3.07473, 3.2747, 8.662755], [1.84493, 5.351082, 8.150161], [3.07473, 0.035496, 7.526279], [1.84493, 2.0285, 6.880183], [3.07473, 4.156139, 6.381139], [1.84493, 6.143061, 5.898594], [3.07473, 2.453661, 4.847318], [5.534331, 4.954453, 14.376013], [6.764131, 1.265053, 15.427289], [5.534331, 3.251976, 15.909833], [6.764131, 5.379614, 16.408877], [5.534331, 7.372618, 17.054974], [6.764131, 2.057032, 17.678856], [5.534331, 4.133414, 18.191449], [6.764131, 6.157367, 18.790021], [3.07473, 0.814702, 0.331964], [4.304531, 2.904012, 0.885254], [3.07473, 4.940148, 1.484586], [4.304531, 6.964101, 2.083158], [3.07473, 1.661682, 2.595752], [4.304531, 3.724896, 3.219634], [3.07473, 5.717901, 3.86573], [4.304531, 0.466738, 4.364774], [4.304531, 6.941376, 13.893469], [5.534331, 1.690213, 13.394425], [4.304531, 3.683218, 12.748328], [5.534331, 5.746432, 12.124446], [4.304531, 0.444014, 11.611853], [5.534331, 2.467966, 11.013281], [4.304531, 4.504102, 10.413949], [5.534331, 6.593412, 9.860659], [4.304531, 1.250748, 9.261327], [5.534331, 3.2747, 8.662755], [4.304531, 5.351082, 8.150161], [5.534331, 0.035496, 7.526279], [4.304531, 2.0285, 6.880183], [5.534331, 4.156139, 6.381139], [4.304531, 6.143061, 5.898594], [5.534331, 2.453661, 4.847318], [0.61513, 4.954453, 14.376013], [1.84493, 1.265053, 15.427289], [0.61513, 3.251976, 15.909833], [1.84493, 5.379614, 16.408877], [0.61513, 7.372618, 17.054974], [1.84493, 2.057032, 17.678856], [0.61513, 4.133414, 18.191449], [1.84493, 6.157367, 18.790021], [5.534331, 0.814702, 0.331964], [6.764131, 2.904012, 0.885254], [5.534331, 4.940148, 1.484586], [6.764131, 6.964101, 2.083158], [5.534331, 1.661682, 2.595752], [6.764131, 3.724896, 3.219634], [5.534331, 5.717901, 3.86573], [6.764131, 0.466738, 4.364774], [6.764131, 6.941376, 13.893469], [0.61513, 1.690213, 13.394425], [6.764131, 3.683218, 12.748328], [0.61513, 5.746432, 12.124446], [6.764131, 0.444014, 11.611853], [0.61513, 2.467966, 11.013281], [6.764131, 4.504102, 10.413949], [0.61513, 6.593412, 9.860659], [6.764131, 1.250748, 9.261327], [0.61513, 3.2747, 8.662755], [6.764131, 5.351082, 8.150161], [0.61513, 0.035496, 7.526279], [6.764131, 2.0285, 6.880183], [0.61513, 4.156139, 6.381139], [6.764131, 6.143061, 5.898594], [0.61513, 2.453661, 4.847318]]}, "relaxed_by_dft_angstrom": {"symbols": ["Ni", "Ni", "Ni", "Ni", "Ni", "Ni", "Ni", "Ni", "Ni", "Ni", "Ni", "Ni", "Ni", "Ni", "Ni", "Ni", "Ni", "Ni", "Ni", "Ni", "Ni", "Ni", "Ni", "Ni", "Ni", "Ni", "Ni", "Ni", "Ni", "Ni", "Ni", "Ni", "Ni", "Ni", "Ni", "Ni", "Ni", "Ni", "Ni", "Ni", "Ni", "Ni", "Ni", "Ni", "Ni", "Ni", "Ni", "Ni", "Ni", "Ni", "Ni", "Ni", "Ni", "Ni", "Ni", "Ni", "Ni", "Ni", "Ni", "Ni", "Ni", "Ni", "Ni", "Ni", "Ni", "Ni", "Ni", "Ni", "Ni", "Ni", "Ni", "Ni", "Ni", "Ni", "Ni", "Ni", "Ni", "Ni", "Ni", "Ni", "Ni", "Ni", "Ni", "Ni", "Ni", "Ni", "Ni", "Ni", "Ni", "Ni", "Ni", "Ni", "Ni", "Ni", "Ni", "Ni"], "cell": [[7.378801, 0.0, 0.0], [0.0, 7.378801, 0.0], [0.0, 0.0, 19.057389]], "positions": [[3.07473, 4.957067, 14.374823], [4.304531, 1.267666, 15.428479], [3.07473, 3.258985, 15.918489], [4.304531, 5.375549, 16.419784], [3.07473, 7.376169, 17.06123], [4.304531, 2.056796, 17.678115], [3.07473, 4.130511, 18.196071], [4.304531, 6.160526, 18.795124], [0.61513, 0.817953, 0.330651], [1.84493, 2.90076, 0.886568], [0.61513, 4.936989, 1.479484], [1.84493, 6.967003, 2.078536], [0.61513, 1.661918, 2.596492], [1.84493, 3.721346, 3.213377], [0.61513, 5.721965, 3.854824], [1.84493, 0.459728, 4.356119], [1.84493, 6.948386, 13.884813], [3.07473, 1.686149, 13.383518], [1.84493, 3.686769, 12.742072], [3.07473, 5.746197, 12.125187], [1.84493, 0.441111, 11.607231], [3.07473, 2.471125, 11.008178], [1.84493, 4.507354, 10.415262], [3.07473, 6.590161, 9.859345], [1.84493, 1.247589, 9.266429], [3.07473, 3.277603, 8.667377], [1.84493, 5.351318, 8.149421], [3.07473, 0.031945, 7.532536], [1.84493, 2.032565, 6.891089], [3.07473, 4.149129, 6.389794], [1.84493, 6.140448, 5.899784], [3.07473, 2.451047, 4.846129], [5.534331, 4.957067, 14.374823], [6.764131, 1.267666, 15.428479], [5.534331, 3.258985, 15.918489], [6.764131, 5.375549, 16.419784], [5.534331, 7.376169, 17.06123], [6.764131, 2.056796, 17.678115], [5.534331, 4.130511, 18.196071], [6.764131, 6.160526, 18.795124], [3.07473, 0.817953, 0.330651], [4.304531, 2.90076, 0.886568], [3.07473, 4.936989, 1.479484], [4.304531, 6.967003, 2.078536], [3.07473, 1.661918, 2.596492], [4.304531, 3.721346, 3.213377], [3.07473, 5.721965, 3.854824], [4.304531, 0.459728, 4.356119], [4.304531, 6.948386, 13.884813], [5.534331, 1.686149, 13.383518], [4.304531, 3.686769, 12.742072], [5.534331, 5.746197, 12.125187], [4.304531, 0.441111, 11.607231], [5.534331, 2.471125, 11.008178], [4.304531, 4.507354, 10.415262], [5.534331, 6.590161, 9.859345], [4.304531, 1.247589, 9.266429], [5.534331, 3.277603, 8.667377], [4.304531, 5.351318, 8.149421], [5.534331, 0.031945, 7.532536], [4.304531, 2.032565, 6.891089], [5.534331, 4.149129, 6.389794], [4.304531, 6.140448, 5.899784], [5.534331, 2.451047, 4.846129], [0.61513, 4.957067, 14.374823], [1.84493, 1.267666, 15.428479], [0.61513, 3.258985, 15.918489], [1.84493, 5.375549, 16.419784], [0.61513, 7.376169, 17.06123], [1.84493, 2.056796, 17.678115], [0.61513, 4.130511, 18.196071], [1.84493, 6.160526, 18.795124], [5.534331, 0.817953, 0.330651], [6.764131, 2.90076, 0.886568], [5.534331, 4.936989, 1.479484], [6.764131, 6.967003, 2.078536], [5.534331, 1.661918, 2.596492], [6.764131, 3.721346, 3.213377], [5.534331, 5.721965, 3.854824], [6.764131, 0.459728, 4.356119], [6.764131, 6.948386, 13.884813], [0.61513, 1.686149, 13.383518], [6.764131, 3.686769, 12.742072], [0.61513, 5.746197, 12.125187], [6.764131, 0.441111, 11.607231], [0.61513, 2.471125, 11.008178], [6.764131, 4.507354, 10.415262], [0.61513, 6.590161, 9.859345], [6.764131, 1.247589, 9.266429], [0.61513, 3.277603, 8.667377], [6.764131, 5.351318, 8.149421], [0.61513, 0.031945, 7.532536], [6.764131, 2.032565, 6.891089], [0.61513, 4.149129, 6.389794], [6.764131, 6.140448, 5.899784], [0.61513, 2.451047, 4.846129]]}}, {"cell": "Σ9(221) tilt boundary with one Pt", "site": "in place of one Ni, 0.1 Å from site 3, with like sites only 2.46 Å apart, 12 neighbours at 2.48–2.86 Å and the next at 3.31, +0.3 µB", "energy_from_the_grain_eV": -0.288, "dft_version": "0.2.0", "k_mesh": [5, 5, 2], "energy_eV": -567830.4839254702, "stress_GPa": [[0.2807, -0.0, -0.0], [-0.0, -0.9272, 0.335], [-0.0, 0.335, -1.7613]], "total_site_moment_bohr_magnetons": 75.83, "start_made_by": "relaxation in the learned potential PET-OMat", "start_angstrom": {"symbols": ["Ni", "Ni", "Ni", "Ni", "Ni", "Ni", "Ni", "Ni", "Ni", "Ni", "Ni", "Ni", "Ni", "Ni", "Ni", "Ni", "Ni", "Ni", "Ni", "Ni", "Ni", "Ni", "Ni", "Ni", "Ni", "Ni", "Ni", "Ni", "Pt", "Ni", "Ni", "Ni", "Ni", "Ni", "Ni", "Ni", "Ni", "Ni", "Ni", "Ni", "Ni", "Ni", "Ni", "Ni", "Ni", "Ni", "Ni", "Ni", "Ni", "Ni", "Ni", "Ni", "Ni", "Ni", "Ni", "Ni", "Ni", "Ni", "Ni", "Ni", "Ni", "Ni", "Ni", "Ni", "Ni", "Ni", "Ni", "Ni", "Ni", "Ni", "Ni", "Ni", "Ni", "Ni", "Ni", "Ni", "Ni", "Ni", "Ni", "Ni", "Ni", "Ni", "Ni", "Ni", "Ni", "Ni", "Ni", "Ni", "Ni", "Ni", "Ni", "Ni", "Ni", "Ni", "Ni", "Ni"], "cell": [[7.378801, 0.0, 0.0], [0.0, 7.378801, 0.0], [0.0, 0.0, 19.057389]], "positions": [[3.076265, 4.945447, 14.38326], [4.305597, 1.289285, 15.427961], [3.075912, 3.272101, 15.932417], [4.305768, 5.399745, 16.413672], [3.07526, 7.398293, 17.053835], [4.305594, 2.074742, 17.679118], [3.075876, 4.156398, 18.190664], [4.304668, 6.189703, 18.782419], [0.616766, 0.839132, 0.326514], [1.845874, 2.928241, 0.874448], [0.616211, 4.973885, 1.461814], [1.845874, 6.995207, 2.083598], [0.615604, 1.687317, 2.580148], [1.845874, 3.761197, 3.177145], [0.617331, 5.753329, 3.857137], [1.845874, 0.506425, 4.369983], [1.845874, 6.936728, 13.919404], [3.075913, 1.665166, 13.387687], [1.845874, 3.666232, 12.763327], [3.076011, 5.726236, 12.149742], [1.845874, 0.413573, 11.634196], [3.0767, 2.447362, 11.030794], [1.845874, 4.48045, 10.442482], [3.078093, 6.555763, 9.893073], [1.845874, 1.207788, 9.317159], [3.088244, 3.25875, 8.697264], [1.845874, 5.321478, 8.175722], [3.103909, -0.040482, 7.589696], [1.845874, 1.968053, 6.846289], [3.091302, 4.176491, 6.398513], [1.845874, 6.157935, 5.909434], [3.113514, 2.524399, 4.786888], [5.535275, 4.946988, 14.380825], [6.764952, 1.289285, 15.427961], [5.535275, 3.27233, 15.930132], [6.764781, 5.399745, 16.413672], [5.535275, 7.398763, 17.05417], [6.764955, 2.074742, 17.679118], [5.535275, 4.156199, 18.188644], [6.765881, 6.189703, 18.782419], [3.074983, 0.839132, 0.326514], [4.30594, 2.927845, 0.874972], [3.075538, 4.973885, 1.461814], [4.304767, 6.994366, 2.075959], [3.076144, 1.687317, 2.580148], [4.312151, 3.767362, 3.173458], [3.074418, 5.753329, 3.857137], [4.308246, 0.485723, 4.35664], [4.305483, 6.938394, 13.913751], [5.535275, 1.665568, 13.38614], [4.305927, 3.667109, 12.759856], [5.535275, 5.729378, 12.146065], [4.305862, 0.416555, 11.6267], [5.535275, 2.448061, 11.0264], [4.307614, 4.481575, 10.438271], [5.535275, 6.562975, 9.883574], [4.309092, 1.221843, 9.292762], [5.535275, 3.243927, 8.681722], [4.313424, 5.320086, 8.173253], [5.535275, 0.001706, 7.565859], [4.342997, 2.001819, 6.873001], [5.535275, 4.145986, 6.410139], [4.315695, 6.151489, 5.903745], [5.535275, 2.500525, 4.817303], [0.615484, 4.945447, 14.38326], [1.845874, 1.290695, 15.428646], [0.615836, 3.272101, 15.932417], [1.845874, 5.398846, 16.414977], [0.616489, 7.398293, 17.053835], [1.845874, 2.075193, 17.679256], [0.615873, 4.156398, 18.190664], [1.845874, 6.188555, 18.785308], [5.535275, 0.840185, 0.327708], [6.76461, 2.927845, 0.874972], [5.535275, 4.976318, 1.453653], [6.765783, 6.994366, 2.075959], [5.535275, 1.688802, 2.587493], [6.758399, 3.767362, 3.173458], [5.535275, 5.754782, 3.846598], [6.762304, 0.485723, 4.35664], [6.765066, 6.938394, 13.913751], [0.615836, 1.665166, 13.387687], [6.764623, 3.667109, 12.759856], [0.615738, 5.726236, 12.149742], [6.764687, 0.416555, 11.6267], [0.615049, 2.447362, 11.030794], [6.762935, 4.481575, 10.438271], [0.613656, 6.555763, 9.893073], [6.761458, 1.221843, 9.292762], [0.603505, 3.25875, 8.697264], [6.757126, 5.320086, 8.173253], [0.58784, -0.040482, 7.589696], [6.727552, 2.001819, 6.873001], [0.600447, 4.176491, 6.398513], [6.754854, 6.151489, 5.903745], [0.578235, 2.524399, 4.786888]]}, "relaxed_by_dft_angstrom": {"symbols": ["Ni", "Ni", "Ni", "Ni", "Ni", "Ni", "Ni", "Ni", "Ni", "Ni", "Ni", "Ni", "Ni", "Ni", "Ni", "Ni", "Ni", "Ni", "Ni", "Ni", "Ni", "Ni", "Ni", "Ni", "Ni", "Ni", "Ni", "Ni", "Pt", "Ni", "Ni", "Ni", "Ni", "Ni", "Ni", "Ni", "Ni", "Ni", "Ni", "Ni", "Ni", "Ni", "Ni", "Ni", "Ni", "Ni", "Ni", "Ni", "Ni", "Ni", "Ni", "Ni", "Ni", "Ni", "Ni", "Ni", "Ni", "Ni", "Ni", "Ni", "Ni", "Ni", "Ni", "Ni", "Ni", "Ni", "Ni", "Ni", "Ni", "Ni", "Ni", "Ni", "Ni", "Ni", "Ni", "Ni", "Ni", "Ni", "Ni", "Ni", "Ni", "Ni", "Ni", "Ni", "Ni", "Ni", "Ni", "Ni", "Ni", "Ni", "Ni", "Ni", "Ni", "Ni", "Ni", "Ni"], "cell": [[7.378801, 0.0, 0.0], [0.0, 7.378801, 0.0], [0.0, 0.0, 19.057389]], "positions": [[3.076475, 4.947095, 14.384376], [4.305446, 1.287577, 15.42834], [3.075919, 3.271804, 15.929698], [4.305811, 5.399661, 16.413743], [3.075236, 7.398485, 17.05511], [4.305591, 2.075981, 17.678336], [3.075635, 4.156824, 18.189849], [4.30474, 6.189472, 18.783126], [0.616701, 0.839825, 0.32536], [1.845874, 2.929362, 0.87361], [0.616026, 4.973803, 1.463409], [1.845874, 6.996169, 2.083949], [0.614284, 1.689071, 2.577541], [1.845874, 3.762486, 3.177328], [0.618156, 5.755179, 3.858611], [1.845874, 0.50947, 4.367725], [1.845874, 6.936144, 13.917528], [3.076039, 1.665176, 13.388538], [1.845874, 3.666731, 12.765604], [3.076124, 5.725163, 12.14945], [1.845874, 0.413358, 11.634503], [3.076783, 2.447048, 11.032872], [1.845874, 4.479553, 10.442838], [3.078151, 6.555008, 9.893719], [1.845874, 1.206336, 9.320713], [3.085983, 3.25789, 8.697783], [1.845874, 5.320599, 8.174629], [3.107061, -0.043971, 7.592992], [1.845874, 1.955766, 6.836087], [3.094489, 4.178124, 6.393303], [1.845874, 6.159385, 5.911226], [3.112354, 2.524603, 4.785219], [5.535275, 4.947748, 14.381694], [6.765104, 1.287577, 15.42834], [5.535275, 3.271638, 15.927674], [6.764739, 5.399661, 16.413743], [5.535275, 7.398946, 17.054834], [6.764958, 2.075981, 17.678336], [5.535275, 4.156311, 18.188707], [6.76581, 6.189472, 18.783126], [3.075047, 0.839825, 0.32536], [4.305908, 2.929301, 0.874596], [3.075722, 4.973803, 1.463409], [4.304999, 6.994286, 2.075867], [3.077464, 1.689071, 2.577541], [4.311932, 3.766716, 3.175328], [3.073593, 5.755179, 3.858611], [4.30883, 0.485908, 4.353296], [4.305916, 6.937508, 13.912212], [5.535275, 1.665992, 13.387343], [4.305822, 3.667653, 12.761423], [5.535275, 5.727858, 12.145581], [4.305755, 0.416422, 11.627738], [5.535275, 2.447747, 11.027632], [4.306321, 4.479806, 10.437347], [5.535275, 6.562888, 9.885195], [4.30977, 1.221713, 9.29336], [5.535275, 3.244958, 8.684999], [4.313357, 5.318919, 8.173618], [5.535275, 0.002909, 7.566313], [4.347554, 2.00766, 6.8756], [5.535275, 4.146519, 6.407002], [4.315227, 6.152795, 5.905192], [5.535275, 2.497236, 4.817587], [0.615273, 4.947095, 14.384376], [1.845874, 1.288882, 15.429216], [0.61583, 3.271804, 15.929698], [1.845874, 5.399375, 16.414837], [0.616513, 7.398485, 17.05511], [1.845874, 2.076398, 17.678551], [0.616114, 4.156824, 18.189849], [1.845874, 6.188635, 18.78606], [5.535275, 0.840833, 0.32606], [6.764642, 2.929301, 0.874596], [5.535275, 4.975884, 1.454987], [6.765551, 6.994286, 2.075867], [5.535275, 1.689058, 2.585449], [6.758618, 3.766716, 3.175328], [5.535275, 5.753365, 3.848402], [6.761719, 0.485908, 4.353296], [6.764634, 6.937508, 13.912212], [0.61571, 1.665176, 13.388538], [6.764728, 3.667653, 12.761423], [0.615624, 5.725163, 12.14945], [6.764795, 0.416422, 11.627738], [0.614965, 2.447048, 11.032872], [6.764229, 4.479806, 10.437347], [0.613598, 6.555008, 9.893719], [6.76078, 1.221713, 9.29336], [0.605765, 3.25789, 8.697783], [6.757192, 5.318919, 8.173618], [0.584688, -0.043971, 7.592992], [6.722995, 2.00766, 6.8756], [0.597259, 4.178124, 6.393303], [6.755322, 6.152795, 5.905192], [0.579395, 2.524603, 4.785219]]}}, {"cell": "Σ9(221) tilt boundary with one Pt", "site": "in place of one Ni, 0.1 Å from site 2, with like sites only 2.46 Å apart, 11 neighbours at 2.38–2.80 Å and the next at 3.32, +0.3 µB", "energy_from_the_grain_eV": -0.139, "dft_version": "0.2.0", "k_mesh": [5, 5, 2], "energy_eV": -567830.3419524085, "stress_GPa": [[0.3974, -0.0, -0.0], [-0.0, -1.1897, 0.2683], [-0.0, 0.2683, -1.4879]], "total_site_moment_bohr_magnetons": 75.83, "start_made_by": "relaxation in the learned potential PET-OMat", "start_angstrom": {"symbols": ["Ni", "Ni", "Ni", "Ni", "Ni", "Ni", "Ni", "Ni", "Ni", "Ni", "Ni", "Ni", "Ni", "Ni", "Ni", "Ni", "Ni", "Ni", "Ni", "Ni", "Ni", "Ni", "Ni", "Ni", "Ni", "Ni", "Ni", "Ni", "Ni", "Ni", "Ni", "Ni", "Ni", "Ni", "Ni", "Ni", "Ni", "Ni", "Ni", "Ni", "Ni", "Ni", "Ni", "Ni", "Ni", "Ni", "Ni", "Ni", "Ni", "Ni", "Ni", "Ni", "Ni", "Ni", "Ni", "Ni", "Ni", "Ni", "Ni", "Ni", "Ni", "Ni", "Ni", "Ni", "Ni", "Ni", "Pt", "Ni", "Ni", "Ni", "Ni", "Ni", "Ni", "Ni", "Ni", "Ni", "Ni", "Ni", "Ni", "Ni", "Ni", "Ni", "Ni", "Ni", "Ni", "Ni", "Ni", "Ni", "Ni", "Ni", "Ni", "Ni", "Ni", "Ni", "Ni", "Ni"], "cell": [[7.378801, 0.0, 0.0], [0.0, 7.378801, 0.0], [0.0, 0.0, 19.057389]], "positions": [[3.076039, 4.998796, 14.386522], [4.305475, 1.202503, 15.458742], [3.118073, 3.228339, 15.896223], [4.305475, 5.351936, 16.44526], [3.086595, 7.340517, 17.119752], [4.305475, 2.039142, 17.696779], [3.078337, 4.109087, 18.208024], [4.305475, 6.129526, 18.836362], [0.616074, 0.803129, 0.352716], [1.846318, 2.885859, 0.899648], [0.616074, 4.915477, 1.50266], [1.845608, 6.94988, 2.09859], [0.616074, 1.651253, 2.609005], [1.845523, 3.705617, 3.231675], [0.616074, 5.706134, 3.874699], [1.845798, 0.453759, 4.359617], [1.862477, 6.989631, 13.788195], [3.083043, 1.730419, 13.403284], [1.842206, 3.727888, 12.751635], [3.078481, 5.765099, 12.104295], [1.845824, 0.48792, 11.582663], [3.075495, 2.509805, 11.016132], [1.847549, 4.531946, 10.40385], [3.076484, 6.618298, 9.851191], [1.846175, 1.280992, 9.26443], [3.076444, 3.303688, 8.665193], [1.846627, 5.372094, 8.143501], [3.075731, 0.057141, 7.533802], [1.846166, 2.057763, 6.90188], [3.076378, 4.163422, 6.379488], [1.846402, 6.155883, 5.909262], [3.075904, 2.438229, 4.860825], [5.534911, 4.998796, 14.386522], [6.721404, 1.134011, 15.450099], [5.492876, 3.228339, 15.896223], [6.752934, 5.376702, 16.442617], [5.524354, 7.340517, 17.119752], [6.751164, 2.028879, 17.692896], [5.532612, 4.109087, 18.208024], [6.764143, 6.133059, 18.831347], [3.075997, 0.801361, 0.356089], [4.305475, 2.886555, 0.901864], [3.075077, 4.915147, 1.505647], [4.305475, 6.949223, 2.100764], [3.075539, 1.651513, 2.609878], [4.305475, 3.70587, 3.232874], [3.075647, 5.705343, 3.876401], [4.305475, 0.453553, 4.360249], [4.305475, 6.972862, 13.846016], [5.527906, 1.730419, 13.403284], [4.305475, 3.726133, 12.748809], [5.532468, 5.765099, 12.104295], [4.305475, 0.477697, 11.602849], [5.535455, 2.509805, 11.016132], [4.305475, 4.531949, 10.406542], [5.534465, 6.618298, 9.851191], [4.305475, 1.278758, 9.272504], [5.534506, 3.303688, 8.665193], [4.305475, 5.372135, 8.146262], [5.535218, 0.057141, 7.533802], [4.305475, 2.055648, 6.903737], [5.534572, 4.163422, 6.379488], [4.305475, 6.156795, 5.911255], [5.535045, 2.438229, 4.860825], [0.616074, 5.104659, 14.338128], [1.889545, 1.134011, 15.450099], [0.616074, 3.218758, 15.780335], [1.858015, 5.376702, 16.442617], [0.616074, 7.345208, 17.113639], [1.859785, 2.028879, 17.692896], [0.616074, 4.111319, 18.21148], [1.846807, 6.133059, 18.831347], [5.534952, 0.801361, 0.356089], [6.764631, 2.885859, 0.899648], [5.535872, 4.915147, 1.505647], [6.765342, 6.94988, 2.09859], [5.53541, 1.651513, 2.609878], [6.765426, 3.705617, 3.231675], [5.535302, 5.705343, 3.876401], [6.765152, 0.453759, 4.359617], [6.748473, 6.989631, 13.788195], [0.616074, 1.723847, 13.416534], [6.768743, 3.727888, 12.751635], [0.616074, 5.779392, 12.075249], [6.765125, 0.48792, 11.582663], [0.616074, 2.510537, 11.014196], [6.7634, 4.531946, 10.40385], [0.616074, 6.621541, 9.837626], [6.764774, 1.280992, 9.26443], [0.616074, 3.305272, 8.665275], [6.764322, 5.372094, 8.143501], [0.616074, 0.058951, 7.526952], [6.764783, 2.057763, 6.90188], [0.616074, 4.16351, 6.378849], [6.764548, 6.155883, 5.909262], [0.616074, 2.438097, 4.860236]]}, "relaxed_by_dft_angstrom": {"symbols": ["Ni", "Ni", "Ni", "Ni", "Ni", "Ni", "Ni", "Ni", "Ni", "Ni", "Ni", "Ni", "Ni", "Ni", "Ni", "Ni", "Ni", "Ni", "Ni", "Ni", "Ni", "Ni", "Ni", "Ni", "Ni", "Ni", "Ni", "Ni", "Ni", "Ni", "Ni", "Ni", "Ni", "Ni", "Ni", "Ni", "Ni", "Ni", "Ni", "Ni", "Ni", "Ni", "Ni", "Ni", "Ni", "Ni", "Ni", "Ni", "Ni", "Ni", "Ni", "Ni", "Ni", "Ni", "Ni", "Ni", "Ni", "Ni", "Ni", "Ni", "Ni", "Ni", "Ni", "Ni", "Ni", "Ni", "Pt", "Ni", "Ni", "Ni", "Ni", "Ni", "Ni", "Ni", "Ni", "Ni", "Ni", "Ni", "Ni", "Ni", "Ni", "Ni", "Ni", "Ni", "Ni", "Ni", "Ni", "Ni", "Ni", "Ni", "Ni", "Ni", "Ni", "Ni", "Ni", "Ni"], "cell": [[7.378801, 0.0, 0.0], [0.0, 7.378801, 0.0], [0.0, 0.0, 19.057389]], "positions": [[3.079119, 4.989692, 14.382105], [4.305475, 1.209248, 15.455644], [3.12079, 3.229257, 15.906501], [4.305475, 5.355636, 16.442743], [3.086256, 7.341471, 17.115828], [4.305475, 2.038457, 17.700813], [3.078674, 4.112321, 18.209249], [4.305475, 6.131933, 18.83458], [0.616074, 0.801079, 0.352995], [1.845897, 2.88522, 0.900267], [0.616074, 4.915073, 1.499047], [1.845534, 6.948598, 2.099115], [0.616074, 1.649047, 2.609587], [1.845782, 3.704857, 3.229544], [0.616074, 5.703884, 3.875621], [1.845603, 0.453924, 4.361489], [1.85929, 6.98333, 13.805194], [3.081828, 1.728062, 13.400227], [1.841954, 3.725968, 12.743796], [3.078666, 5.767143, 12.107614], [1.846763, 0.485429, 11.5889], [3.07438, 2.507307, 11.013197], [1.847238, 4.533046, 10.403793], [3.076284, 6.620266, 9.852489], [1.846582, 1.28018, 9.263562], [3.076402, 3.304249, 8.664315], [1.846566, 5.374459, 8.14503], [3.075683, 0.058446, 7.532787], [1.846347, 2.05992, 6.900546], [3.076215, 4.165796, 6.380542], [1.846458, 6.156803, 5.909301], [3.075532, 2.439926, 4.859963], [5.53183, 4.989692, 14.382105], [6.71461, 1.139497, 15.449256], [5.49016, 3.229257, 15.906501], [6.752612, 5.383991, 16.43474], [5.524693, 7.341471, 17.115828], [6.749098, 2.026086, 17.69719], [5.532275, 4.112321, 18.209249], [6.763968, 6.134492, 18.827625], [3.074793, 0.800285, 0.355762], [4.305475, 2.885713, 0.902874], [3.075166, 4.916148, 1.504331], [4.305475, 6.948705, 2.101351], [3.075589, 1.649056, 2.610355], [4.305475, 3.705178, 3.231282], [3.07541, 5.703969, 3.877215], [4.305475, 0.454144, 4.362323], [4.305475, 6.971532, 13.853853], [5.529121, 1.728062, 13.400227], [4.305475, 3.722478, 12.742824], [5.532284, 5.767143, 12.107614], [4.305475, 0.477608, 11.602191], [5.53657, 2.507307, 11.013197], [4.305475, 4.53325, 10.406927], [5.534666, 6.620266, 9.852489], [4.305475, 1.278502, 9.269522], [5.534547, 3.304249, 8.664315], [4.305475, 5.37423, 8.147606], [5.535266, 0.058446, 7.532787], [4.305475, 2.057734, 6.902071], [5.534734, 4.165796, 6.380542], [4.305475, 6.157235, 5.910747], [5.535417, 2.439926, 4.859963], [0.616074, 5.088805, 14.327103], [1.896339, 1.139497, 15.449256], [0.616074, 3.213224, 15.786405], [1.858337, 5.383991, 16.43474], [0.616074, 7.346124, 17.108335], [1.861852, 2.026086, 17.69719], [0.616074, 4.115405, 18.211483], [1.846982, 6.134492, 18.827625], [5.536156, 0.800285, 0.355762], [6.765052, 2.88522, 0.900267], [5.535784, 4.916148, 1.504331], [6.765415, 6.948598, 2.099115], [5.535361, 1.649056, 2.610355], [6.765168, 3.704857, 3.229544], [5.535539, 5.703969, 3.877215], [6.765346, 0.453924, 4.361489], [6.751659, 6.98333, 13.805194], [0.616074, 1.724962, 13.419087], [6.768995, 3.725968, 12.743796], [0.616074, 5.783428, 12.07631], [6.764187, 0.485429, 11.5889], [0.616074, 2.506195, 11.011609], [6.763711, 4.533046, 10.403793], [0.616074, 6.624943, 9.839584], [6.764368, 1.28018, 9.263562], [0.616074, 3.305027, 8.664107], [6.764383, 5.374459, 8.14503], [0.616074, 0.060546, 7.526547], [6.764603, 2.05992, 6.900546], [0.616074, 4.165908, 6.379787], [6.764491, 6.156803, 5.909301], [0.616074, 2.43992, 4.859139]]}}, {"cell": "Σ9(221) tilt boundary with one Pt", "site": "in place of one Ni, 0.1 Å from site 4, with like sites only 2.46 Å apart, 11 neighbours at 2.47–2.55 Å and the next at 3.39, +0.3 µB", "energy_from_the_grain_eV": -0.119, "dft_version": "0.2.0", "k_mesh": [5, 5, 2], "energy_eV": -567830.3238971849, "stress_GPa": [[0.1394, -0.0, -0.0], [-0.0, -1.5787, -0.0498], [-0.0, -0.0498, -1.409]], "total_site_moment_bohr_magnetons": 75.75, "start_made_by": "relaxation in the learned potential PET-OMat", "start_angstrom": {"symbols": ["Ni", "Ni", "Ni", "Ni", "Ni", "Ni", "Ni", "Ni", "Ni", "Ni", "Ni", "Ni", "Ni", "Ni", "Ni", "Ni", "Ni", "Ni", "Ni", "Ni", "Ni", "Ni", "Ni", "Ni", "Ni", "Ni", "Ni", "Ni", "Ni", "Ni", "Ni", "Ni", "Ni", "Ni", "Ni", "Ni", "Ni", "Ni", "Ni", "Ni", "Ni", "Ni", "Ni", "Ni", "Ni", "Ni", "Ni", "Ni", "Ni", "Ni", "Ni", "Ni", "Ni", "Ni", "Ni", "Ni", "Ni", "Ni", "Ni", "Pt", "Ni", "Ni", "Ni", "Ni", "Ni", "Ni", "Ni", "Ni", "Ni", "Ni", "Ni", "Ni", "Ni", "Ni", "Ni", "Ni", "Ni", "Ni", "Ni", "Ni", "Ni", "Ni", "Ni", "Ni", "Ni", "Ni", "Ni", "Ni", "Ni", "Ni", "Ni", "Ni", "Ni", "Ni", "Ni", "Ni"], "cell": [[7.378801, 0.0, 0.0], [0.0, 7.378801, 0.0], [0.0, 0.0, 19.057389]], "positions": [[3.076203, 4.972772, 14.388848], [4.305265, 1.276801, 15.436446], [3.075603, 3.265844, 15.91854], [4.30567, 5.379727, 16.429497], [3.075734, 7.381039, 17.061135], [4.305555, 2.063725, 17.679186], [3.075828, 4.132854, 18.197742], [4.305556, 6.164835, 18.79378], [0.615683, 0.824317, 0.32486], [1.845874, 2.901065, 0.886454], [0.615969, 4.936752, 1.47246], [1.845874, 6.975598, 2.061572], [0.615103, 1.662346, 2.595085], [1.845874, 3.717222, 3.209625], [0.624307, 5.727252, 3.817426], [1.845874, 0.456993, 4.348757], [1.845874, 6.958288, 13.896451], [3.075158, 1.69419, 13.3964], [1.845874, 3.698575, 12.765838], [3.075977, 5.755425, 12.141338], [1.845874, 0.446407, 11.62], [3.070793, 2.48188, 11.034163], [1.845874, 4.518739, 10.437285], [3.073205, 6.591391, 9.872594], [1.845874, 1.247895, 9.282273], [3.065956, 3.285889, 8.698104], [1.845874, 5.355389, 8.157763], [3.043414, 0.032692, 7.523468], [1.845874, 2.043593, 6.903813], [3.058437, 4.136079, 6.402925], [1.845874, 6.124486, 5.880052], [3.073561, 2.447961, 4.845387], [5.535275, 4.970259, 14.389543], [6.765285, 1.276801, 15.436446], [5.535275, 3.265498, 15.92106], [6.76488, 5.379727, 16.429497], [5.535275, 7.381359, 17.061835], [6.764995, 2.063725, 17.679186], [5.535275, 4.133289, 18.199643], [6.764994, 6.164835, 18.79378], [3.076066, 0.824317, 0.32486], [4.30569, 2.902061, 0.887928], [3.075779, 4.936752, 1.47246], [4.3053, 6.973439, 2.065925], [3.076646, 1.662346, 2.595085], [4.30544, 3.71981, 3.214297], [3.067441, 5.727252, 3.817426], [4.305354, 0.454314, 4.351514], [4.305937, 6.957817, 13.898997], [5.535275, 1.694335, 13.398721], [4.305099, 3.695984, 12.763676], [5.535275, 5.753445, 12.14217], [4.303867, 0.447095, 11.625974], [5.535275, 2.479372, 11.036154], [4.303633, 4.512702, 10.438471], [5.535275, 6.585882, 9.886897], [4.284994, 1.269479, 9.309189], [5.535275, 3.286212, 8.699884], [4.284762, 5.322359, 8.159051], [5.535275, 0.047859, 7.479014], [4.276814, 2.101783, 6.908445], [5.535275, 4.14288, 6.400768], [4.269914, 6.07683, 5.847968], [5.535275, 2.447083, 4.851917], [0.615546, 4.972772, 14.388848], [1.845874, 1.276072, 15.435465], [0.616145, 3.265844, 15.91854], [1.845874, 5.379517, 16.428916], [0.616015, 7.381039, 17.061135], [1.845874, 2.063729, 17.677755], [0.61592, 4.132854, 18.197742], [1.845874, 6.164593, 18.792418], [5.535275, 0.824336, 0.327299], [6.76486, 2.902061, 0.887928], [5.535275, 4.93729, 1.475227], [6.765249, 6.973439, 2.065925], [5.535275, 1.663543, 2.598327], [6.76511, 3.71981, 3.214297], [5.535275, 5.727841, 3.823237], [6.765196, 0.454314, 4.351514], [6.764613, 6.957817, 13.898997], [0.616591, 1.69419, 13.3964], [6.765451, 3.695984, 12.763676], [0.615772, 5.755425, 12.141338], [6.766683, 0.447095, 11.625974], [0.620956, 2.48188, 11.034163], [6.766916, 4.512702, 10.438471], [0.618543, 6.591391, 9.872594], [6.785556, 1.269479, 9.309189], [0.625793, 3.285889, 8.698104], [6.785787, 5.322359, 8.159051], [0.648334, 0.032692, 7.523468], [6.793735, 2.101783, 6.908445], [0.633312, 4.136079, 6.402925], [6.800635, 6.07683, 5.847968], [0.618188, 2.447961, 4.845387]]}, "relaxed_by_dft_angstrom": {"symbols": ["Ni", "Ni", "Ni", "Ni", "Ni", "Ni", "Ni", "Ni", "Ni", "Ni", "Ni", "Ni", "Ni", "Ni", "Ni", "Ni", "Ni", "Ni", "Ni", "Ni", "Ni", "Ni", "Ni", "Ni", "Ni", "Ni", "Ni", "Ni", "Ni", "Ni", "Ni", "Ni", "Ni", "Ni", "Ni", "Ni", "Ni", "Ni", "Ni", "Ni", "Ni", "Ni", "Ni", "Ni", "Ni", "Ni", "Ni", "Ni", "Ni", "Ni", "Ni", "Ni", "Ni", "Ni", "Ni", "Ni", "Ni", "Ni", "Ni", "Pt", "Ni", "Ni", "Ni", "Ni", "Ni", "Ni", "Ni", "Ni", "Ni", "Ni", "Ni", "Ni", "Ni", "Ni", "Ni", "Ni", "Ni", "Ni", "Ni", "Ni", "Ni", "Ni", "Ni", "Ni", "Ni", "Ni", "Ni", "Ni", "Ni", "Ni", "Ni", "Ni", "Ni", "Ni", "Ni", "Ni"], "cell": [[7.378801, 0.0, 0.0], [0.0, 7.378801, 0.0], [0.0, 0.0, 19.057389]], "positions": [[3.075939, 4.971791, 14.388963], [4.305334, 1.275222, 15.437179], [3.075801, 3.26448, 15.918317], [4.305866, 5.378844, 16.428015], [3.07569, 7.380497, 17.061987], [4.305655, 2.06328, 17.679316], [3.075785, 4.133056, 18.196354], [4.305644, 6.163236, 18.793163], [0.61584, 0.822545, 0.3246], [1.845874, 2.901246, 0.886104], [0.615869, 4.936248, 1.473246], [1.845874, 6.97332, 2.064309], [0.614934, 1.66164, 2.593085], [1.845874, 3.715657, 3.207971], [0.624088, 5.724314, 3.821241], [1.845874, 0.457376, 4.347031], [1.845874, 6.958029, 13.897742], [3.075538, 1.694386, 13.398285], [1.845874, 3.698283, 12.766915], [3.076094, 5.755165, 12.142413], [1.845874, 0.447426, 11.622679], [3.071235, 2.481955, 11.035837], [1.845874, 4.517906, 10.438597], [3.072108, 6.592558, 9.875068], [1.845874, 1.249816, 9.285001], [3.066518, 3.286347, 8.696231], [1.845874, 5.354539, 8.159946], [3.038712, 0.033515, 7.528425], [1.845874, 2.044298, 6.902734], [3.059387, 4.13955, 6.40067], [1.845874, 6.12766, 5.881167], [3.073995, 2.447255, 4.844962], [5.535275, 4.969975, 14.388412], [6.765215, 1.275222, 15.437179], [5.535275, 3.264059, 15.919029], [6.764684, 5.378844, 16.428015], [5.535275, 7.38057, 17.062475], [6.764895, 2.06328, 17.679316], [5.535275, 4.132984, 18.197837], [6.764906, 6.163236, 18.793163], [3.075909, 0.822545, 0.3246], [4.305508, 2.902848, 0.886876], [3.075879, 4.936248, 1.473246], [4.305048, 6.970899, 2.066146], [3.076815, 1.66164, 2.593085], [4.305497, 3.718513, 3.2147], [3.067661, 5.724314, 3.821241], [4.304857, 0.453015, 4.344523], [4.306062, 6.956672, 13.899612], [5.535275, 1.695199, 13.400379], [4.305248, 3.696603, 12.763356], [5.535275, 5.754558, 12.137888], [4.303958, 0.447424, 11.628026], [5.535275, 2.47964, 11.036471], [4.303027, 4.51283, 10.438185], [5.535275, 6.589388, 9.885337], [4.283391, 1.274322, 9.312218], [5.535275, 3.289354, 8.696166], [4.283896, 5.319463, 8.159641], [5.535275, 0.052015, 7.479837], [4.272531, 2.102639, 6.903822], [5.535275, 4.145365, 6.39239], [4.264777, 6.083856, 5.84977], [5.535275, 2.444364, 4.850388], [0.61581, 4.971791, 14.388963], [1.845874, 1.275451, 15.436364], [0.615947, 3.26448, 15.918317], [1.845874, 5.378856, 16.428421], [0.616058, 7.380497, 17.061987], [1.845874, 2.063405, 17.678713], [0.615964, 4.133056, 18.196354], [1.845874, 6.163479, 18.792857], [5.535275, 0.822662, 0.32656], [6.765042, 2.902848, 0.886876], [5.535275, 4.936616, 1.476533], [6.765501, 6.970899, 2.066146], [5.535275, 1.662837, 2.595089], [6.765052, 3.718513, 3.2147], [5.535275, 5.727264, 3.827959], [6.765693, 0.453015, 4.344523], [6.764488, 6.956672, 13.899612], [0.616211, 1.694386, 13.398285], [6.765301, 3.696603, 12.763356], [0.615655, 5.755165, 12.142413], [6.766592, 0.447424, 11.628026], [0.620513, 2.481955, 11.035837], [6.767523, 4.51283, 10.438185], [0.619641, 6.592558, 9.875068], [6.787158, 1.274322, 9.312218], [0.62523, 3.286347, 8.696231], [6.786654, 5.319463, 8.159641], [0.653037, 0.033515, 7.528425], [6.798019, 2.102639, 6.903822], [0.632362, 4.13955, 6.40067], [6.805772, 6.083856, 5.84977], [0.617754, 2.447255, 4.844962]]}}, {"cell": "clean Σ5(100) twist boundary", "dft_version": "0.2.0", "k_mesh": [4, 4, 2], "energy_eV": -584519.1276178955, "stress_GPa": [[1.8382, 0.0, -0.0], [0.0, 1.8382, -0.0], [-0.0, -0.0, 0.2944]], "total_site_moment_bohr_magnetons": 81.76, "start_made_by": "relaxation in the learned potential PET-OMat", "start_angstrom": {"symbols": ["Ni", "Ni", "Ni", "Ni", "Ni", "Ni", "Ni", "Ni", "Ni", "Ni", "Ni", "Ni", "Ni", "Ni", "Ni", "Ni", "Ni", "Ni", "Ni", "Ni", "Ni", "Ni", "Ni", "Ni", "Ni", "Ni", "Ni", "Ni", "Ni", "Ni", "Ni", "Ni", "Ni", "Ni", "Ni", "Ni", "Ni", "Ni", "Ni", "Ni", "Ni", "Ni", "Ni", "Ni", "Ni", "Ni", "Ni", "Ni", "Ni", "Ni", "Ni", "Ni", "Ni", "Ni", "Ni", "Ni", "Ni", "Ni", "Ni", "Ni", "Ni", "Ni", "Ni", "Ni", "Ni", "Ni", "Ni", "Ni", "Ni", "Ni", "Ni", "Ni", "Ni", "Ni", "Ni", "Ni", "Ni", "Ni", "Ni", "Ni", "Ni", "Ni", "Ni", "Ni", "Ni", "Ni", "Ni", "Ni", "Ni", "Ni", "Ni", "Ni", "Ni", "Ni", "Ni", "Ni", "Ni", "Ni", "Ni", "Ni"], "cell": [[7.378801, -2.4596, 0.0], [2.4596, 7.378801, 0.0], [0.0, 0.0, 17.910358]], "positions": [[7.440753, 2.481685, 14.490384], [2.401467, 2.464454, 14.490384], [2.470125, 4.872627, 14.490384], [4.92111, 2.47307, 14.270208], [7.372094, 0.073512, 14.490384], [8.627154, 3.716359, 16.165516], [3.704799, 3.686226, 16.165516], [6.13742, 1.259913, 16.165516], [1.215066, 1.22978, 16.165516], [8.61051, 1.243269, 16.227133], [7.38071, -2.446131, 0.010575], [7.368825, 0.003515, 0.010575], [7.370756, 2.484954, 0.010575], [2.471463, 2.461185, 0.010575], [2.473394, 4.942624, 0.010575], [1.215066, 1.22978, 1.765991], [8.61051, 1.243269, 1.704374], [8.627154, 3.716359, 1.765991], [3.704799, 3.686226, 1.765991], [6.13742, 1.259913, 1.765991], [2.401467, 2.464454, 3.441123], [2.470125, 4.872627, 3.441123], [7.38071, -2.446131, 3.661299], [7.372094, 0.073512, 3.441123], [7.440753, 2.481685, 3.441123], [2.750388, 5.713415, 12.396301], [7.091832, -0.767276, 12.396301], [6.599965, 2.761948, 12.396301], [8.61051, 1.243269, 12.616478], [3.242254, 2.184191, 12.396301], [6.909568, 1.00253, 10.72117], [1.472448, 2.001927, 10.72117], [8.369771, 2.944212, 10.72117], [2.932652, 3.943609, 10.72117], [7.38071, -2.446131, 10.659552], [8.61051, 1.243269, 8.965753], [3.184296, 2.223574, 8.965753], [2.711005, 5.655456, 8.965753], [7.131214, -0.709317, 8.965753], [6.657924, 2.722565, 8.965753], [2.932652, 3.943609, 7.210337], [4.92111, 2.47307, 7.271954], [6.909568, 1.00253, 7.210337], [1.472448, 2.001927, 7.210337], [8.369771, 2.944212, 7.210337], [7.091832, -0.767276, 5.535205], [6.599965, 2.761948, 5.535205], [8.61051, 1.243269, 5.315029], [3.242254, 2.184191, 5.535205], [2.750388, 5.713415, 5.535205], [2.521552, 0.022085, 14.490384], [7.320667, 4.924054, 14.490384], [4.929725, -0.046574, 14.490384], [7.38071, -2.446131, 14.270208], [4.912494, 4.992713, 14.490384], [3.707953, 1.256759, 16.165516], [6.164399, -1.232974, 16.165516], [3.67782, 6.179113, 16.165516], [6.134266, 3.68938, 16.165516], [3.69131, -1.216331, 16.227133], [4.92111, 2.47307, 0.010575], [4.909225, 4.922716, 0.010575], [2.451556, 0.025354, 0.010575], [7.390664, 4.920785, 0.010575], [4.932995, 0.023423, 0.010575], [6.134266, 3.68938, 1.765991], [3.69131, -1.216331, 1.704374], [3.707953, 1.256759, 1.765991], [6.164399, -1.232974, 1.765991], [3.67782, 6.179113, 1.765991], [7.320667, 4.924054, 3.441123], [4.929725, -0.046574, 3.441123], [4.92111, 2.47307, 3.661299], [4.912494, 4.992713, 3.441123], [2.521552, 0.022085, 3.441123], [5.209988, 0.794214, 12.396301], [4.632232, 4.151925, 12.396301], [1.680764, 0.302347, 12.396301], [3.69131, -1.216331, 12.616478], [8.161455, 4.643792, 12.396301], [4.449968, 5.921731, 10.72117], [6.391649, 4.461528, 10.72117], [3.450571, 0.484611, 10.72117], [5.392252, -0.975592, 10.72117], [4.92111, 2.47307, 10.659552], [3.69131, -1.216331, 8.965753], [8.103496, 4.683174, 8.965753], [5.170605, 0.736255, 8.965753], [4.671614, 4.209884, 8.965753], [1.738723, 0.262965, 8.965753], [5.392252, -0.975592, 7.210337], [7.38071, -2.446131, 7.271954], [4.449968, 5.921731, 7.210337], [6.391649, 4.461528, 7.210337], [3.450571, 0.484611, 7.210337], [4.632232, 4.151925, 5.535205], [1.680764, 0.302347, 5.535205], [3.69131, -1.216331, 5.315029], [8.161455, 4.643792, 5.535205], [5.209988, 0.794214, 5.535205]]}, "relaxed_by_dft_angstrom": {"symbols": ["Ni", "Ni", "Ni", "Ni", "Ni", "Ni", "Ni", "Ni", "Ni", "Ni", "Ni", "Ni", "Ni", "Ni", "Ni", "Ni", "Ni", "Ni", "Ni", "Ni", "Ni", "Ni", "Ni", "Ni", "Ni", "Ni", "Ni", "Ni", "Ni", "Ni", "Ni", "Ni", "Ni", "Ni", "Ni", "Ni", "Ni", "Ni", "Ni", "Ni", "Ni", "Ni", "Ni", "Ni", "Ni", "Ni", "Ni", "Ni", "Ni", "Ni", "Ni", "Ni", "Ni", "Ni", "Ni", "Ni", "Ni", "Ni", "Ni", "Ni", "Ni", "Ni", "Ni", "Ni", "Ni", "Ni", "Ni", "Ni", "Ni", "Ni", "Ni", "Ni", "Ni", "Ni", "Ni", "Ni", "Ni", "Ni", "Ni", "Ni", "Ni", "Ni", "Ni", "Ni", "Ni", "Ni", "Ni", "Ni", "Ni", "Ni", "Ni", "Ni", "Ni", "Ni", "Ni", "Ni", "Ni", "Ni", "Ni", "Ni"], "cell": [[7.378801, -2.4596, 0.0], [2.4596, 7.378801, 0.0], [0.0, 0.0, 17.910358]], "positions": [[7.438631, 2.476388, 14.48722], [2.403589, 2.469751, 14.48722], [2.464828, 4.874749, 14.48722], [4.92111, 2.47307, 14.270593], [7.377391, 0.07139, 14.48722], [8.626785, 3.713868, 16.164908], [3.702307, 3.686595, 16.164908], [6.139912, 1.259544, 16.164908], [1.215434, 1.232271, 16.164908], [8.61051, 1.24327, 16.226609], [7.38071, -2.446131, 0.010574], [7.368129, 0.004478, 0.010574], [7.371718, 2.485651, 0.010574], [2.470501, 2.460488, 0.010574], [2.474091, 4.941661, 0.010574], [1.215434, 1.232271, 1.766598], [8.61051, 1.24327, 1.704898], [8.626785, 3.713868, 1.766598], [3.702307, 3.686595, 1.766598], [6.139912, 1.259544, 1.766598], [2.403589, 2.469751, 3.444287], [2.464828, 4.874749, 3.444287], [7.38071, -2.446131, 3.660914], [7.377391, 0.07139, 3.444287], [7.438631, 2.476388, 3.444287], [2.744877, 5.714895, 12.399466], [7.097343, -0.768756, 12.399466], [6.598485, 2.756437, 12.399466], [8.61051, 1.24327, 12.616093], [3.243735, 2.189702, 12.399466], [6.907353, 1.003731, 10.721777], [1.471248, 1.999712, 10.721777], [8.370971, 2.946427, 10.721777], [2.934866, 3.942408, 10.721777], [7.38071, -2.446131, 10.660077], [8.61051, 1.24327, 8.965753], [3.184647, 2.222439, 8.965753], [2.71214, 5.655807, 8.965753], [7.13008, -0.709668, 8.965753], [6.657572, 2.7237, 8.965753], [2.934866, 3.942408, 7.209729], [4.92111, 2.47307, 7.27143], [6.907353, 1.003731, 7.209729], [1.471248, 1.999712, 7.209729], [8.370971, 2.946427, 7.209729], [7.097343, -0.768756, 5.532041], [6.598485, 2.756437, 5.532041], [8.61051, 1.24327, 5.315414], [3.243735, 2.189702, 5.532041], [2.744877, 5.714895, 5.532041], [2.51943, 0.016788, 14.48722], [7.322789, 4.929351, 14.48722], [4.924429, -0.044452, 14.48722], [7.38071, -2.446131, 14.270593], [4.917791, 4.990591, 14.48722], [3.707585, 1.254267, 16.164908], [6.161908, -1.232606, 16.164908], [3.680312, 6.178745, 16.164908], [6.134635, 3.691872, 16.164908], [3.69131, -1.216331, 16.226609], [4.92111, 2.47307, 0.010574], [4.908528, 4.923678, 0.010574], [2.452518, 0.026051, 0.010574], [7.389702, 4.920088, 0.010574], [4.933691, 0.022461, 0.010574], [6.134635, 3.691872, 1.766598], [3.69131, -1.216331, 1.704898], [3.707585, 1.254267, 1.766598], [6.161908, -1.232606, 1.766598], [3.680312, 6.178745, 1.766598], [7.322789, 4.929351, 3.444287], [4.924429, -0.044452, 3.444287], [4.92111, 2.47307, 3.660914], [4.917791, 4.990591, 3.444287], [2.51943, 0.016788, 3.444287], [5.204477, 0.795695, 12.399466], [4.637742, 4.150444, 12.399466], [1.679284, 0.296837, 12.399466], [3.69131, -1.216331, 12.616093], [8.162935, 4.649302, 12.399466], [4.447753, 5.922931, 10.721777], [6.390448, 4.459313, 10.721777], [3.451771, 0.486826, 10.721777], [5.394467, -0.976792, 10.721777], [4.92111, 2.47307, 10.660077], [3.69131, -1.216331, 8.965753], [8.103848, 4.68204, 8.965753], [5.17174, 0.736607, 8.965753], [4.670479, 4.209532, 8.965753], [1.738372, 0.264099, 8.965753], [5.394467, -0.976792, 7.209729], [7.38071, -2.446131, 7.27143], [4.447753, 5.922931, 7.209729], [6.390448, 4.459313, 7.209729], [3.451771, 0.486826, 7.209729], [4.637742, 4.150444, 5.532041], [1.679284, 0.296837, 5.532041], [3.69131, -1.216331, 5.315414], [8.162935, 4.649302, 5.532041], [5.204477, 0.795695, 5.532041]]}}, {"cell": "Σ5(100) twist boundary with one Pt", "site": "in place of one Ni, 0.0 Å from site 2, 12 neighbours at 2.57–2.60 Å and the next at 3.44, +0.3 µB", "energy_from_the_grain_eV": -0.516, "dft_version": "0.2.0", "k_mesh": [4, 4, 2], "energy_eV": -591211.3395911094, "stress_GPa": [[0.9731, -0.0, -0.0], [-0.0, 0.9731, 0.0], [-0.0, 0.0, -0.5729]], "total_site_moment_bohr_magnetons": 81.24, "start_made_by": "relaxation in the learned potential PET-OMat", "start_angstrom": {"symbols": ["Ni", "Ni", "Ni", "Pt", "Ni", "Ni", "Ni", "Ni", "Ni", "Ni", "Ni", "Ni", "Ni", "Ni", "Ni", "Ni", "Ni", "Ni", "Ni", "Ni", "Ni", "Ni", "Ni", "Ni", "Ni", "Ni", "Ni", "Ni", "Ni", "Ni", "Ni", "Ni", "Ni", "Ni", "Ni", "Ni", "Ni", "Ni", "Ni", "Ni", "Ni", "Ni", "Ni", "Ni", "Ni", "Ni", "Ni", "Ni", "Ni", "Ni", "Ni", "Ni", "Ni", "Ni", "Ni", "Ni", "Ni", "Ni", "Ni", "Ni", "Ni", "Ni", "Ni", "Ni", "Ni", "Ni", "Ni", "Ni", "Ni", "Ni", "Ni", "Ni", "Ni", "Ni", "Ni", "Ni", "Ni", "Ni", "Ni", "Ni", "Ni", "Ni", "Ni", "Ni", "Ni", "Ni", "Ni", "Ni", "Ni", "Ni", "Ni", "Ni", "Ni", "Ni", "Ni", "Ni", "Ni", "Ni", "Ni", "Ni"], "cell": [[7.378801, -2.4596, 0.0], [2.4596, 7.378801, 0.0], [0.0, 0.0, 17.910358]], "positions": [[7.486793, 2.474101, 14.487494], [2.356861, 2.478976, 14.487494], [2.480944, 4.885105, 14.495006], [4.921827, 2.476538, 14.264334], [7.362708, 0.067971, 14.495006], [8.636036, 3.715504, 16.182077], [3.69162, 3.708159, 16.199336], [6.152033, 1.244918, 16.199336], [1.207617, 1.237573, 16.182077], [8.611227, 1.246738, 16.243586], [7.381427, -2.442662, 0.028845], [7.36872, 0.004882, 0.029635], [7.375949, 2.488175, 0.029874], [2.467704, 2.464902, 0.029874], [2.474934, 4.948194, 0.029635], [1.216218, 1.234787, 1.782154], [8.611227, 1.246738, 1.718726], [8.627435, 3.71829, 1.782154], [3.702783, 3.689738, 1.780244], [6.140871, 1.263339, 1.780244], [2.404594, 2.471939, 3.453846], [2.464512, 4.876304, 3.454272], [7.381427, -2.442662, 3.67063], [7.37914, 0.076773, 3.454272], [7.43906, 2.481138, 3.453846], [2.739097, 5.719341, 12.397478], [7.104556, -0.766264, 12.397478], [6.629556, 2.755608, 12.372504], [8.611227, 1.246738, 12.609223], [3.214099, 2.197469, 12.372504], [6.911666, 1.003078, 10.710656], [1.466898, 1.999094, 10.710494], [8.376756, 2.953983, 10.710494], [2.931986, 3.949998, 10.710656], [7.381427, -2.442662, 10.654319], [8.611227, 1.246738, 8.96129], [3.185324, 2.225841, 8.963655], [2.714355, 5.660964, 8.958302], [7.129299, -0.707887, 8.958302], [6.658328, 2.727236, 8.963655], [2.936435, 3.945886, 7.210606], [4.921827, 2.476538, 7.273491], [6.907217, 1.007191, 7.210606], [1.471699, 2.005285, 7.20888], [8.371955, 2.947792, 7.20888], [7.095775, -0.765382, 5.536129], [6.598172, 2.759144, 5.53712], [8.611227, 1.246738, 5.320889], [3.245482, 2.193933, 5.53712], [2.747878, 5.718459, 5.536129], [2.51326, 0.035656, 14.495006], [7.330394, 4.917421, 14.495006], [4.91939, -0.088428, 14.487494], [7.381427, -2.442662, 14.275921], [4.924264, 5.041504, 14.487494], [3.690208, 1.246332, 16.199336], [6.160792, -1.237672, 16.182077], [3.682862, 6.190748, 16.182077], [6.153447, 3.706745, 16.199336], [3.692027, -1.212862, 16.243586], [4.921827, 2.476538, 0.03023], [4.91019, 4.930661, 0.029874], [2.45017, 0.029646, 0.029635], [7.393484, 4.923431, 0.029635], [4.933462, 0.022416, 0.029874], [6.135026, 3.695582, 1.780244], [3.692027, -1.212862, 1.718726], [3.708628, 1.257494, 1.780244], [6.163577, -1.229071, 1.782154], [3.680077, 6.182147, 1.782154], [7.321592, 4.933853, 3.454272], [4.926427, -0.040695, 3.453846], [4.921827, 2.476538, 3.669961], [4.917227, 4.993771, 3.453846], [2.522061, 0.019224, 3.454272], [5.200896, 0.76881, 12.372504], [4.642757, 4.184266, 12.372504], [1.679023, 0.29381, 12.397478], [3.692027, -1.212862, 12.609223], [8.164629, 4.659267, 12.397478], [4.444383, 5.931467, 10.710494], [6.395287, 4.466378, 10.710656], [3.448366, 0.486699, 10.710656], [5.399271, -0.978391, 10.710494], [4.921827, 2.476538, 10.654826], [3.692027, -1.212862, 8.96129], [8.106253, 4.684011, 8.958302], [5.172524, 0.740037, 8.963655], [4.671129, 4.21304, 8.963655], [1.737401, 0.269065, 8.958302], [5.39308, -0.97359, 7.20888], [7.381427, -2.442662, 7.268704], [4.450575, 5.926666, 7.20888], [6.391174, 4.461929, 7.210606], [3.452478, 0.491148, 7.210606], [4.639222, 4.152883, 5.53712], [1.679905, 0.302591, 5.536129], [3.692027, -1.212862, 5.320889], [8.163747, 4.650486, 5.536129], [5.204432, 0.800194, 5.53712]]}, "relaxed_by_dft_angstrom": {"symbols": ["Ni", "Ni", "Ni", "Pt", "Ni", "Ni", "Ni", "Ni", "Ni", "Ni", "Ni", "Ni", "Ni", "Ni", "Ni", "Ni", "Ni", "Ni", "Ni", "Ni", "Ni", "Ni", "Ni", "Ni", "Ni", "Ni", "Ni", "Ni", "Ni", "Ni", "Ni", "Ni", "Ni", "Ni", "Ni", "Ni", "Ni", "Ni", "Ni", "Ni", "Ni", "Ni", "Ni", "Ni", "Ni", "Ni", "Ni", "Ni", "Ni", "Ni", "Ni", "Ni", "Ni", "Ni", "Ni", "Ni", "Ni", "Ni", "Ni", "Ni", "Ni", "Ni", "Ni", "Ni", "Ni", "Ni", "Ni", "Ni", "Ni", "Ni", "Ni", "Ni", "Ni", "Ni", "Ni", "Ni", "Ni", "Ni", "Ni", "Ni", "Ni", "Ni", "Ni", "Ni", "Ni", "Ni", "Ni", "Ni", "Ni", "Ni", "Ni", "Ni", "Ni", "Ni", "Ni", "Ni", "Ni", "Ni", "Ni", "Ni"], "cell": [[7.378801, -2.4596, 0.0], [2.4596, 7.378801, 0.0], [0.0, 0.0, 17.910358]], "positions": [[7.48754, 2.476689, 14.484858], [2.356114, 2.476388, 14.484858], [2.475292, 4.887777, 14.497657], [4.921827, 2.476538, 14.268125], [7.368362, 0.065299, 14.497657], [8.634838, 3.717198, 16.182582], [3.690606, 3.709174, 16.200667], [6.153047, 1.243903, 16.200667], [1.208816, 1.235879, 16.182582], [8.611227, 1.246738, 16.242078], [7.381427, -2.442662, 0.029843], [7.368494, 0.005593, 0.029245], [7.37535, 2.488361, 0.029939], [2.468303, 2.464716, 0.029939], [2.475159, 4.947484, 0.029245], [1.216511, 1.234709, 1.782192], [8.611227, 1.246738, 1.718085], [8.627142, 3.718367, 1.782192], [3.702941, 3.689759, 1.780434], [6.140713, 1.263318, 1.780434], [2.404308, 2.471942, 3.454286], [2.464457, 4.87612, 3.454438], [7.381427, -2.442662, 3.669135], [7.379196, 0.076957, 3.454438], [7.439345, 2.481135, 3.454286], [2.745249, 5.719521, 12.400866], [7.098405, -0.766444, 12.400866], [6.63166, 2.754432, 12.366414], [8.611227, 1.246738, 12.611045], [3.211994, 2.198644, 12.366414], [6.912218, 1.001364, 10.709935], [1.466247, 1.999763, 10.71129], [8.377406, 2.953314, 10.71129], [2.931435, 3.951713, 10.709935], [7.381427, -2.442662, 10.655674], [8.611227, 1.246738, 8.961125], [3.184686, 2.22589, 8.963872], [2.714659, 5.661543, 8.958072], [7.128995, -0.708466, 8.958072], [6.658967, 2.727187, 8.963872], [2.936487, 3.946013, 7.210889], [4.921827, 2.476538, 7.275037], [6.907167, 1.007064, 7.210889], [1.471449, 2.005314, 7.208461], [8.372204, 2.947762, 7.208461], [7.095407, -0.765604, 5.535579], [6.598021, 2.758993, 5.537361], [8.611227, 1.246738, 5.321303], [3.245633, 2.194084, 5.537361], [2.748246, 5.718681, 5.535579], [2.510588, 0.030003, 14.497657], [7.333066, 4.923073, 14.497657], [4.921977, -0.089175, 14.484858], [7.381427, -2.442662, 14.274067], [4.921676, 5.042251, 14.484858], [3.689191, 1.245318, 16.200667], [6.162486, -1.236473, 16.182582], [3.681167, 6.189549, 16.182582], [6.154462, 3.707759, 16.200667], [3.692027, -1.212862, 16.242078], [4.921827, 2.476538, 0.029845], [4.910004, 4.930062, 0.029939], [2.450881, 0.029871, 0.029245], [7.392772, 4.923206, 0.029245], [4.933649, 0.023015, 0.029939], [6.135047, 3.695424, 1.780434], [3.692027, -1.212862, 1.718085], [3.708606, 1.257652, 1.780434], [6.163656, -1.228777, 1.782192], [3.679998, 6.181854, 1.782192], [7.321408, 4.933908, 3.454438], [4.926423, -0.04098, 3.454286], [4.921827, 2.476538, 3.669383], [4.91723, 4.994057, 3.454286], [2.522245, 0.019169, 3.454438], [5.199721, 0.766705, 12.366414], [4.643933, 4.186371, 12.366414], [1.678845, 0.29996, 12.400866], [3.692027, -1.212862, 12.611045], [8.164809, 4.653116, 12.400866], [4.445051, 5.932118, 10.71129], [6.397001, 4.46693, 10.709935], [3.446652, 0.486147, 10.709935], [5.398602, -0.979041, 10.71129], [4.921827, 2.476538, 10.654376], [3.692027, -1.212862, 8.961125], [8.106831, 4.683706, 8.958072], [5.172475, 0.739398, 8.963872], [4.671178, 4.213679, 8.963872], [1.736822, 0.26937, 8.958072], [5.393051, -0.973839, 7.208461], [7.381427, -2.442662, 7.268833], [4.450603, 5.926916, 7.208461], [6.391301, 4.461878, 7.210889], [3.452352, 0.491198, 7.210889], [4.639372, 4.152733, 5.537361], [1.679684, 0.302958, 5.535579], [3.692027, -1.212862, 5.321303], [8.163969, 4.650119, 5.535579], [5.204281, 0.800344, 5.537361]]}}, {"cell": "Σ5(100) twist boundary with one Pt", "site": "in place of one Ni, 0.1 Å from site 3, with like sites only 2.43 Å apart, 12 neighbours at 2.47–2.59 Å and the next at 3.42, +0.3 µB", "energy_from_the_grain_eV": -0.078, "dft_version": "0.2.0", "k_mesh": [4, 4, 2], "energy_eV": -591210.8951334266, "stress_GPa": [[0.675, -0.0179, 0.175], [-0.0179, 0.7298, 0.1082], [0.175, 0.1082, -0.844]], "total_site_moment_bohr_magnetons": 81.32, "start_made_by": "relaxation in the learned potential PET-OMat", "start_angstrom": {"symbols": ["Ni", "Ni", "Ni", "Ni", "Ni", "Ni", "Ni", "Ni", "Ni", "Ni", "Ni", "Ni", "Ni", "Ni", "Ni", "Ni", "Ni", "Ni", "Ni", "Ni", "Ni", "Ni", "Ni", "Ni", "Ni", "Ni", "Ni", "Ni", "Ni", "Ni", "Ni", "Ni", "Ni", "Ni", "Ni", "Ni", "Ni", "Ni", "Ni", "Ni", "Ni", "Ni", "Ni", "Ni", "Ni", "Ni", "Ni", "Ni", "Ni", "Ni", "Ni", "Ni", "Ni", "Ni", "Ni", "Ni", "Ni", "Ni", "Ni", "Ni", "Ni", "Ni", "Ni", "Ni", "Ni", "Ni", "Ni", "Ni", "Ni", "Ni", "Ni", "Ni", "Ni", "Ni", "Ni", "Ni", "Ni", "Ni", "Ni", "Ni", "Ni", "Ni", "Pt", "Ni", "Ni", "Ni", "Ni", "Ni", "Ni", "Ni", "Ni", "Ni", "Ni", "Ni", "Ni", "Ni", "Ni", "Ni", "Ni", "Ni"], "cell": [[7.378801, -2.4596, 0.0], [2.4596, 7.378801, 0.0], [0.0, 0.0, 17.910358]], "positions": [[7.41359, 2.452153, 14.513284], [2.365861, 2.448716, 14.510439], [2.439616, 4.862068, 14.502333], [4.90957, 2.481348, 14.300683], [7.340559, 0.060156, 14.502446], [8.603433, 3.698238, 16.179431], [3.678072, 3.67495, 16.177955], [6.114885, 1.247087, 16.184881], [1.18591, 1.218847, 16.185178], [8.586132, 1.227274, 16.242548], [7.355839, -2.459738, 0.021742], [7.344145, -0.009122, 0.021737], [7.350751, 2.473371, 0.022178], [2.448895, 2.448182, 0.020911], [2.451334, 4.926862, 0.022031], [1.194935, 1.221562, 1.770045], [8.591564, 1.228512, 1.709572], [8.607301, 3.703992, 1.772767], [3.681063, 3.673806, 1.775032], [6.117708, 1.248749, 1.768683], [2.382625, 2.452386, 3.452978], [2.444275, 4.867007, 3.441939], [7.370915, -2.446557, 3.65796], [7.354823, 0.066426, 3.443215], [7.420828, 2.461456, 3.433869], [2.757214, 5.717314, 12.421872], [7.127678, -0.751531, 12.403316], [6.634246, 2.816696, 12.418739], [8.602395, 1.265185, 12.631958], [3.260814, 2.277728, 12.451522], [6.931437, 1.040608, 10.723449], [1.462574, 2.038815, 10.728993], [8.393621, 2.971451, 10.723934], [2.945311, 3.962501, 10.723415], [7.41117, -2.441937, 10.659329], [8.628283, 1.266641, 8.958359], [3.203881, 2.263111, 8.940309], [2.728, 5.665731, 8.952867], [7.160747, -0.693456, 8.953706], [6.686624, 2.748909, 8.955444], [2.951753, 3.961448, 7.194531], [4.946964, 2.489936, 7.258237], [6.934147, 1.023249, 7.195126], [1.492444, 2.018417, 7.200029], [8.393156, 2.962818, 7.194514], [7.122184, -0.758013, 5.532246], [6.617601, 2.774007, 5.520166], [8.621798, 1.254061, 5.30792], [3.265083, 2.20904, 5.527692], [2.770003, 5.729279, 5.513442], [2.49281, -0.00386, 14.527893], [7.30317, 4.902215, 14.491306], [4.890192, -0.055305, 14.516522], [7.359797, -2.455437, 14.29679], [4.892022, 4.982802, 14.507609], [3.683075, 1.244336, 16.182269], [6.135738, -1.248455, 16.178339], [3.653997, 6.162934, 16.185254], [6.113636, 3.67979, 16.182228], [3.670825, -1.236446, 16.244088], [4.897721, 2.461694, 0.021448], [4.885618, 4.909355, 0.021937], [2.431411, 0.01358, 0.020044], [7.369345, 4.906532, 0.022116], [4.910882, 0.009229, 0.020662], [6.113781, 3.681446, 1.771027], [3.672485, -1.229971, 1.708685], [3.687057, 1.243944, 1.77212], [6.140758, -1.243733, 1.77443], [3.659403, 6.167479, 1.767864], [7.30222, 4.914032, 3.449879], [4.902884, -0.052254, 3.443918], [4.910669, 2.470383, 3.658812], [4.89596, 4.984533, 3.44301], [2.500511, 0.000608, 3.435243], [5.294675, 0.842499, 12.472595], [4.669605, 4.180459, 12.404067], [1.655812, 0.317912, 12.457665], [3.711996, -1.233793, 12.659092], [8.199083, 4.678631, 12.408259], [4.435655, 5.89737, 10.71737], [6.427467, 4.487845, 10.716595], [3.482675, 0.50071, 10.757331], [5.473926, -0.978949, 10.715878], [4.971936, 2.530726, 10.667673], [3.72331, -1.22354, 8.934044], [8.137762, 4.694466, 8.953112], [5.225065, 0.761889, 8.935497], [4.691983, 4.224662, 8.951599], [1.740615, 0.272659, 8.934404], [5.420486, -0.962294, 7.196504], [7.40192, -2.435859, 7.254984], [4.468172, 5.935065, 7.195618], [6.416421, 4.472394, 7.196706], [3.476421, 0.501851, 7.19336], [4.66114, 4.161591, 5.532366], [1.700228, 0.318419, 5.523786], [3.701086, -1.206449, 5.309906], [8.181274, 4.667052, 5.523479], [5.230246, 0.807318, 5.517405]]}, "relaxed_by_dft_angstrom": {"symbols": ["Ni", "Ni", "Ni", "Ni", "Ni", "Ni", "Ni", "Ni", "Ni", "Ni", "Ni", "Ni", "Ni", "Ni", "Ni", "Ni", "Ni", "Ni", "Ni", "Ni", "Ni", "Ni", "Ni", "Ni", "Ni", "Ni", "Ni", "Ni", "Ni", "Ni", "Ni", "Ni", "Ni", "Ni", "Ni", "Ni", "Ni", "Ni", "Ni", "Ni", "Ni", "Ni", "Ni", "Ni", "Ni", "Ni", "Ni", "Ni", "Ni", "Ni", "Ni", "Ni", "Ni", "Ni", "Ni", "Ni", "Ni", "Ni", "Ni", "Ni", "Ni", "Ni", "Ni", "Ni", "Ni", "Ni", "Ni", "Ni", "Ni", "Ni", "Ni", "Ni", "Ni", "Ni", "Ni", "Ni", "Ni", "Ni", "Ni", "Ni", "Ni", "Ni", "Pt", "Ni", "Ni", "Ni", "Ni", "Ni", "Ni", "Ni", "Ni", "Ni", "Ni", "Ni", "Ni", "Ni", "Ni", "Ni", "Ni", "Ni"], "cell": [[7.378801, -2.4596, 0.0], [2.4596, 7.378801, 0.0], [0.0, 0.0, 17.910358]], "positions": [[7.409003, 2.449552, 14.513635], [2.361366, 2.44286, 14.507993], [2.436976, 4.858494, 14.499696], [4.906421, 2.478687, 14.303361], [7.332923, 0.062125, 14.500073], [8.600895, 3.695351, 16.179005], [3.674676, 3.672913, 16.177763], [6.111787, 1.246051, 16.187014], [1.181159, 1.217272, 16.183513], [8.583195, 1.22361, 16.241999], [7.351865, -2.462599, 0.02146], [7.341382, -0.011512, 0.021786], [7.347972, 2.472337, 0.022277], [2.445454, 2.446911, 0.021147], [2.448632, 4.924293, 0.021603], [1.191317, 1.218997, 1.770512], [8.58861, 1.225092, 1.709655], [8.603594, 3.701261, 1.772618], [3.677824, 3.671942, 1.775828], [6.114645, 1.246854, 1.76768], [2.378669, 2.448224, 3.455159], [2.439998, 4.864399, 3.442694], [7.368598, -2.448906, 3.656546], [7.350331, 0.064146, 3.442746], [7.417358, 2.457049, 3.432906], [2.760143, 5.721316, 12.421877], [7.133563, -0.752425, 12.400177], [6.637281, 2.821085, 12.417335], [8.606574, 1.267154, 12.629666], [3.266989, 2.285975, 12.45467], [6.934162, 1.041281, 10.724094], [1.461589, 2.042942, 10.726691], [8.395239, 2.973945, 10.723366], [2.947908, 3.96421, 10.721092], [7.415077, -2.439762, 10.658708], [8.632607, 1.268716, 8.957803], [3.20642, 2.265498, 8.938448], [2.729912, 5.669392, 8.952562], [7.163614, -0.691211, 8.952731], [6.689456, 2.74899, 8.955005], [2.955543, 3.963521, 7.194826], [4.950876, 2.491846, 7.258282], [6.936801, 1.025114, 7.193985], [1.495524, 2.020859, 7.199913], [8.396079, 2.964818, 7.194498], [7.126649, -0.755902, 5.534037], [6.621774, 2.778325, 5.520112], [8.625135, 1.255717, 5.308557], [3.269872, 2.212735, 5.526845], [2.775758, 5.732224, 5.510858], [2.489485, -0.00796, 14.532792], [7.300497, 4.900285, 14.490878], [4.883103, -0.055275, 14.521194], [7.35744, -2.456568, 14.296836], [4.889689, 4.978955, 14.509529], [3.677967, 1.242533, 16.185674], [6.133061, -1.250203, 16.177384], [3.650669, 6.160893, 16.186082], [6.110766, 3.677827, 16.182025], [3.667862, -1.240122, 16.246276], [4.89425, 2.459732, 0.021917], [4.882509, 4.90673, 0.022623], [2.427465, 0.012624, 0.020366], [7.367361, 4.90483, 0.022241], [4.908323, 0.006865, 0.0212], [6.110734, 3.679086, 1.771568], [3.669529, -1.23357, 1.708034], [3.683615, 1.24201, 1.77149], [6.137622, -1.245863, 1.77508], [3.655664, 6.165816, 1.766748], [7.297613, 4.909765, 3.452772], [4.898299, -0.054041, 3.443502], [4.909043, 2.468744, 3.657824], [4.890839, 4.982204, 3.442511], [2.497246, -0.00383, 3.433379], [5.306257, 0.842016, 12.481627], [4.672778, 4.185009, 12.400702], [1.659653, 0.321793, 12.463664], [3.713803, -1.233315, 12.664503], [8.199906, 4.681815, 12.406996], [4.435183, 5.896506, 10.717046], [6.42872, 4.490733, 10.715681], [3.48748, 0.502286, 10.761762], [5.480803, -0.980125, 10.713449], [4.979635, 2.534816, 10.667352], [3.726447, -1.221529, 8.931487], [8.139479, 4.696073, 8.952551], [5.228948, 0.763902, 8.932414], [4.693969, 4.226957, 8.951651], [1.743671, 0.274957, 8.933099], [5.422836, -0.959764, 7.196672], [7.406954, -2.434085, 7.255129], [4.470999, 5.937731, 7.194718], [6.418721, 4.475147, 7.197631], [3.478972, 0.504854, 7.190616], [4.665699, 4.163698, 5.534098], [1.70402, 0.323926, 5.522443], [3.703301, -1.205027, 5.309458], [8.185346, 4.671236, 5.523775], [5.235259, 0.808961, 5.514489]]}}, {"cell": "Σ5(100) twist boundary with one Pt", "site": "in place of one Ni, 0.0 Å from site 4, 12 neighbours at 2.50–2.53 Å and the next at 3.43, +0.3 µB", "energy_from_the_grain_eV": 0.071, "dft_version": "0.2.0", "k_mesh": [4, 4, 2], "energy_eV": -591210.7421260168, "stress_GPa": [[0.7289, -0.0, -0.0], [-0.0, 0.7289, 0.0], [-0.0, 0.0, -1.0165]], "total_site_moment_bohr_magnetons": 81.27, "start_made_by": "relaxation in the learned potential PET-OMat", "start_angstrom": {"symbols": ["Ni", "Ni", "Ni", "Ni", "Ni", "Ni", "Ni", "Ni", "Ni", "Ni", "Ni", "Ni", "Ni", "Ni", "Ni", "Ni", "Ni", "Ni", "Ni", "Ni", "Ni", "Ni", "Ni", "Ni", "Ni", "Ni", "Ni", "Ni", "Ni", "Ni", "Ni", "Ni", "Ni", "Ni", "Pt", "Ni", "Ni", "Ni", "Ni", "Ni", "Ni", "Ni", "Ni", "Ni", "Ni", "Ni", "Ni", "Ni", "Ni", "Ni", "Ni", "Ni", "Ni", "Ni", "Ni", "Ni", "Ni", "Ni", "Ni", "Ni", "Ni", "Ni", "Ni", "Ni", "Ni", "Ni", "Ni", "Ni", "Ni", "Ni", "Ni", "Ni", "Ni", "Ni", "Ni", "Ni", "Ni", "Ni", "Ni", "Ni", "Ni", "Ni", "Ni", "Ni", "Ni", "Ni", "Ni", "Ni", "Ni", "Ni", "Ni", "Ni", "Ni", "Ni", "Ni", "Ni", "Ni", "Ni", "Ni", "Ni"], "cell": [[7.378801, -2.4596, 0.0], [2.4596, 7.378801, 0.0], [0.0, 0.0, 17.910358]], "positions": [[7.43581, 2.496763, 14.496219], [2.407844, 2.456313, 14.496219], [2.448558, 4.870045, 14.531222], [4.921827, 2.476538, 14.282012], [7.395095, 0.083032, 14.531222], [8.622347, 3.7202, 16.187318], [3.701489, 3.683603, 16.179658], [6.142165, 1.269474, 16.179658], [1.221306, 1.232876, 16.187318], [8.611227, 1.246738, 16.248928], [7.381427, -2.442662, 0.024544], [7.368756, 0.00833, 0.023566], [7.37121, 2.49025, 0.022517], [2.472443, 2.462826, 0.022517], [2.474898, 4.944746, 0.023566], [1.215175, 1.235873, 1.772657], [8.611227, 1.246738, 1.709299], [8.628478, 3.717204, 1.772657], [3.70345, 3.689974, 1.771549], [6.140204, 1.263102, 1.771549], [2.402454, 2.474355, 3.441416], [2.467203, 4.877477, 3.443899], [7.381427, -2.442662, 3.660147], [7.37645, 0.075599, 3.443899], [7.4412, 2.478722, 3.441416], [2.808304, 5.678656, 12.464715], [7.03535, -0.72558, 12.464715], [6.59016, 2.708365, 12.399763], [8.611227, 1.246738, 12.639282], [3.253495, 2.244712, 12.399763], [6.88165, 0.991381, 10.718427], [1.484101, 2.056674, 10.734191], [8.359553, 2.896402, 10.734191], [2.962003, 3.961695, 10.718427], [7.381427, -2.442662, 10.68493], [8.611227, 1.246738, 8.954544], [3.18673, 2.239051, 8.953979], [2.723466, 5.630135, 8.926375], [7.120188, -0.677059, 8.926375], [6.656923, 2.714025, 8.953979], [2.938025, 3.941185, 7.191639], [4.921827, 2.476538, 7.259103], [6.905628, 1.011891, 7.191639], [1.474128, 2.009206, 7.192418], [8.369526, 2.94387, 7.192418], [7.098245, -0.766499, 5.525274], [6.596647, 2.765842, 5.519167], [8.611227, 1.246738, 5.307077], [3.247008, 2.187235, 5.519167], [2.745409, 5.719576, 5.525274], [2.52832, 0.00327, 14.531222], [7.315334, 4.949807, 14.531222], [4.942053, -0.037445, 14.496219], [7.381427, -2.442662, 14.304845], [4.901602, 4.990521, 14.496219], [3.714763, 1.2562, 16.179658], [6.165488, -1.223983, 16.187318], [3.678166, 6.17706, 16.187318], [6.128891, 3.696876, 16.179658], [3.692027, -1.212862, 16.248928], [4.921827, 2.476538, 0.021047], [4.908115, 4.925922, 0.022517], [2.453618, 0.02961, 0.023566], [7.390036, 4.923467, 0.023566], [4.935538, 0.027155, 0.022517], [6.135263, 3.694915, 1.771549], [3.692027, -1.212862, 1.709299], [3.708392, 1.258161, 1.771549], [6.162492, -1.230114, 1.772657], [3.681162, 6.18319, 1.772657], [7.322766, 4.931162, 3.443899], [4.924011, -0.042834, 3.441416], [4.921827, 2.476538, 3.656177], [4.919644, 4.995911, 3.441416], [2.520888, 0.021914, 3.443899], [5.153654, 0.808206, 12.399763], [4.69, 4.14487, 12.399763], [1.719708, 0.363017, 12.464715], [3.692027, -1.212862, 12.639282], [8.123945, 4.59006, 12.464715], [4.501964, 5.914264, 10.734191], [6.406984, 4.436361, 10.718427], [3.436669, 0.516715, 10.718427], [5.341691, -0.961188, 10.734191], [4.921827, 2.476538, 10.645901], [3.692027, -1.212862, 8.954544], [8.075425, 4.6749, 8.926375], [5.159314, 0.741442, 8.953979], [4.68434, 4.211634, 8.953979], [1.76823, 0.278176, 8.926375], [5.389159, -0.971161, 7.192418], [7.381427, -2.442662, 7.25691], [4.454496, 5.924237, 7.192418], [6.386474, 4.460339, 7.191639], [3.457179, 0.492737, 7.191639], [4.632523, 4.151357, 5.519167], [1.678788, 0.300121, 5.525274], [3.692027, -1.212862, 5.307077], [8.164865, 4.652955, 5.525274], [5.21113, 0.801719, 5.519167]]}, "relaxed_by_dft_angstrom": {"symbols": ["Ni", "Ni", "Ni", "Ni", "Ni", "Ni", "Ni", "Ni", "Ni", "Ni", "Ni", "Ni", "Ni", "Ni", "Ni", "Ni", "Ni", "Ni", "Ni", "Ni", "Ni", "Ni", "Ni", "Ni", "Ni", "Ni", "Ni", "Ni", "Ni", "Ni", "Ni", "Ni", "Ni", "Ni", "Pt", "Ni", "Ni", "Ni", "Ni", "Ni", "Ni", "Ni", "Ni", "Ni", "Ni", "Ni", "Ni", "Ni", "Ni", "Ni", "Ni", "Ni", "Ni", "Ni", "Ni", "Ni", "Ni", "Ni", "Ni", "Ni", "Ni", "Ni", "Ni", "Ni", "Ni", "Ni", "Ni", "Ni", "Ni", "Ni", "Ni", "Ni", "Ni", "Ni", "Ni", "Ni", "Ni", "Ni", "Ni", "Ni", "Ni", "Ni", "Ni", "Ni", "Ni", "Ni", "Ni", "Ni", "Ni", "Ni", "Ni", "Ni", "Ni", "Ni", "Ni", "Ni", "Ni", "Ni", "Ni", "Ni"], "cell": [[7.378801, -2.4596, 0.0], [2.4596, 7.378801, 0.0], [0.0, 0.0, 17.910358]], "positions": [[7.437375, 2.498182, 14.494684], [2.406279, 2.454894, 14.494684], [2.446688, 4.870925, 14.533258], [4.921827, 2.476538, 14.279364], [7.396966, 0.082151, 14.533258], [8.62137, 3.719183, 16.189172], [3.702341, 3.683124, 16.178087], [6.141313, 1.269952, 16.178087], [1.222283, 1.233893, 16.189172], [8.611227, 1.246738, 16.250127], [7.381427, -2.442662, 0.024257], [7.368273, 0.008467, 0.024028], [7.370739, 2.489773, 0.022261], [2.472914, 2.463304, 0.022261], [2.475381, 4.94461, 0.024028], [1.215344, 1.235779, 1.772324], [8.611227, 1.246738, 1.708995], [8.62831, 3.717298, 1.772324], [3.703725, 3.689725, 1.771447], [6.139929, 1.263352, 1.771447], [2.402477, 2.47368, 3.44172], [2.466865, 4.876571, 3.443317], [7.381427, -2.442662, 3.658534], [7.376789, 0.076506, 3.443317], [7.441177, 2.479397, 3.44172], [2.814409, 5.681619, 12.472504], [7.029245, -0.728543, 12.472504], [6.590703, 2.710198, 12.397808], [8.611227, 1.246738, 12.638025], [3.252951, 2.242879, 12.397808], [6.882747, 0.98912, 10.718199], [1.487223, 2.060534, 10.734884], [8.356431, 2.892542, 10.734884], [2.960907, 3.963957, 10.718199], [7.381427, -2.442662, 10.683531], [8.611227, 1.246738, 8.954089], [3.187002, 2.238158, 8.95477], [2.722831, 5.627895, 8.921977], [7.120822, -0.674818, 8.921977], [6.656652, 2.714918, 8.95477], [2.937895, 3.941332, 7.191426], [4.921827, 2.476538, 7.261239], [6.905759, 1.011744, 7.191426], [1.474236, 2.009172, 7.191644], [8.369418, 2.943905, 7.191644], [7.097793, -0.766328, 5.523981], [6.596272, 2.765971, 5.51917], [8.611227, 1.246738, 5.307649], [3.247382, 2.187105, 5.51917], [2.74586, 5.719404, 5.523981], [2.52744, 0.001399, 14.533258], [7.316214, 4.951677, 14.533258], [4.943471, -0.03901, 14.494684], [7.381427, -2.442662, 14.310685], [4.900183, 4.992086, 14.494684], [3.715241, 1.257052, 16.178087], [6.164472, -1.223005, 16.189172], [3.679182, 6.176082, 16.189172], [6.128413, 3.696024, 16.178087], [3.692027, -1.212862, 16.250127], [4.921827, 2.476538, 0.020332], [4.908592, 4.925451, 0.022261], [2.453756, 0.030093, 0.024028], [7.389898, 4.922984, 0.024028], [4.935062, 0.027626, 0.022261], [6.135013, 3.694641, 1.771447], [3.692027, -1.212862, 1.708995], [3.70864, 1.258436, 1.771447], [6.162586, -1.229945, 1.772324], [3.681067, 6.183021, 1.772324], [7.32186, 4.9315, 3.443317], [4.924685, -0.042812, 3.44172], [4.921827, 2.476538, 3.65523], [4.918968, 4.995888, 3.44172], [2.521794, 0.021576, 3.443317], [5.155487, 0.807663, 12.397808], [4.688167, 4.145414, 12.397808], [1.716746, 0.36912, 12.472504], [3.692027, -1.212862, 12.638025], [8.126908, 4.583956, 12.472504], [4.505823, 5.911142, 10.734884], [6.409245, 4.437458, 10.718199], [3.434408, 0.515618, 10.718199], [5.337831, -0.958066, 10.734884], [4.921827, 2.476538, 10.645983], [3.692027, -1.212862, 8.954089], [8.073184, 4.675534, 8.921977], [5.160207, 0.741713, 8.95477], [4.683447, 4.211363, 8.95477], [1.77047, 0.277543, 8.921977], [5.389194, -0.971053, 7.191644], [7.381427, -2.442662, 7.254179], [4.45446, 5.92413, 7.191644], [6.386621, 4.46047, 7.191426], [3.457033, 0.492606, 7.191426], [4.632394, 4.150983, 5.51917], [1.678961, 0.300572, 5.523981], [3.692027, -1.212862, 5.307649], [8.164693, 4.652505, 5.523981], [5.21126, 0.802093, 5.51917]]}}], "run_times": ["r²SCAN equation of state in the DFT code (1 atoms): 30 s on 16 vCPUs (AMD EPYC).", "vibrations with the learned potential PET-OMat (108 atoms): 71 s on 16 vCPUs (AMD EPYC).", "search for sites, and vibrations, with the learned potential PET-OMat, 4 runs (88 to 108 atoms): 82 to 189 s each on 16 vCPUs (Intel Xeon).", "r²SCAN relaxation, 5 runs (100 to 108 atoms): 260 to 1,268 s each on 16 vCPUs (AMD EPYC, Intel Xeon).", "search for the boundary's structure with the learned potential PET-OMat, 3 runs (88 to 100 atoms): 43 to 80 s each on 16 vCPUs (AMD EPYC, Intel Xeon).", "r²SCAN relaxation, 9 runs (88 to 100 atoms): 182 to 1,879 s each on 60 vCPUs (AMD EPYC)."]}